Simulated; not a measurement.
{"material": "Zn in W at 750 K", "family": "solutes at the grain boundaries of liners, plugs and other chip metals", "design": {"metal": "W", "solute": "Zn", "kelvin": 750}, "subject": "A solute's segregation to high-angle grain boundaries of a metal", "method": "The DFT code: r²SCAN with PAW at 420 eV and Gaussian smearing of 0.2 eV, extrapolated to none, with spin where the host is Co, and a starting spin on solutes that may keep one. One solute lies in a crystal of 96 to 128 atoms, or at one of three high-angle boundaries in a periodic bicrystal of 80 to 112. The learned potential PET-OMat (or PET-MAD, for Ti, and for O and F in Co, Mo and W) picks up to four sites at each, and DFT relaxes them. The boundaries' widths, the harmonic vibrations and the thermal expansion come from such a potential. White and Coghlan's isotherm combines the sites. Each energy is corrected, from DFT's stress, for the strain that the cell would release if the grain could swell or the boundary widen. The boundary's stiffness is the potential's.", "check_against_measurements": {"summary": "No usable free energy of one solute was found measured in any of these metals, so the checks are on others. On fourteen pairs in Cu, Ni, Al, Pt and Nb, the change between two solutes was 0.28 eV off, against 0.46 for predicting no change, and on ten in Fe it was 0.55 against 0.35, mostly since P and S were 1.1 and 0.7 eV too strong, with nearly every large change in the right direction. The measured values were about 0.6 of ours, so the error grows with the strength. Four pairs in hcp metals were checked, which is too few for a verdict. Ca and Y in Mg (−0.37 and −0.25 eV) were near the −0.32 and −0.27 that we derived from single boundaries' profiles (Mouhib 2024, whose own value from the peak is about −0.16, and Robson 2016). Co and Cr in Zr were too strong by 1.2 and 0.5 eV, against tracer diffusion's −0.07 and 0 (Corvalán Moya 2007), and the cause is unchecked. In an as-grown Ru film, which needn't be at equilibrium, one impurity that segregates in our calculation wasn't enriched at the boundaries (Wang and co-workers). Nothing checks the deepest site or the added volume, and the clean boundaries' energies, which the reports print, failed a check against hot metals, by threefold in W and Mo.", "properties": {"free energy of segregation to the boundaries": {"bar": "unchecked", "least_change_taken_as_resolved": "0.7 eV"}}, "failed": {"a clean boundary's energy": "an error in a change of 0.60 in the logarithm, against a bar of 0.30 and 0.50 for predicting no change"}}, "limits": "Three ordered boundaries stand for a polycrystal's. The sites fill independently, so solutes neither attract nor repel one another, beyond their own images 5 to 10 Å away. Whether the solute would dissolve or precipitate isn't tested. A site is set aside if the boundary rebuilds around it and stays so without the solute. In the small cell one grain can slide about 1 Å towards a solute. Such sites are kept, and their number is rough. A solute with no preference comes out near −0.05 eV, since the sites that are counted can make several monolayers. The boundaries in Ti, hcp Co and Au include twins or other boundaries of low energy, since some that are more general rebuild in the potential. r²SCAN in the DFT code gives hcp Co a fault of −75 mJ/m², against a measured 27 (Korner 1983), and magnetises Pd, which is held nonmagnetic here. The causes are unchecked. A solute with spin starts from one state in each cell, and no lower one is sought. In test cells of non-magnetic metals, of which only Cu's had a grain boundary, other starts lowered none by more than 0.13 eV, except Co in Au (0.7 eV). At the twist boundaries of Ti and hcp Co, the k-mesh lacks some of the cell's symmetry along its long axis, which the DFT code may warn of. The effect wasn't measured.", "values": [{"property": "volume that one dissolved atom adds", "value": -1.717, "unit": "Å³"}, {"property": "free energy of segregation to the boundaries", "value": -0.868, "unit": "eV"}, {"property": "segregation energy at the deepest site that was calculated", "value": -1.119, "unit": "eV"}], "free_energy_of_segregation_eV_by_kelvin": {"400": -0.923, "500": -0.905, "600": -0.889, "700": -0.874, "800": -0.862, "900": -0.853}, "report": "W is bcc here, with a = 3.169 Å and a bulk modulus of 320 GPa.\nIn the grain, Zn (in place of one W, 14 neighbours at 2.77–3.13 Å and the next at 4.48) changes the volume by -1.72 Å³, or -11% of one W atom's. The learned potential PET-OMat relaxed that cell, and r²SCAN relaxed it further.\nThe energy to move one Zn from the grain to each site, without vibrations, so that a negative one attracts it. The learned potential PET-OMat picked and first relaxed these sites, and r²SCAN in the DFT code relaxed them further wherever its forces asked for that. A site's number names a place in that clean boundary, and is the same for every solute in this metal. Its count can take in other sites that are nearly alike.\n  Σ3(111) tilt, clean 2.58 J/m² at 0 K:\n    -0.91 eV, counted as 5.7 sites/nm² (interstitial, 11 neighbours at 2.33–2.87 Å and the next at 3.96)\n    -0.77 eV, counted as 11.5 sites/nm² (in place of one W, 0.1 Å from site 1, with like sites only 2.49 Å apart, 11 neighbours at 2.46–2.96 Å and the next at 4.20)\n    -0.47 eV, counted as 11.5 sites/nm² (in place of one W, 0.1 Å from site 2, 13 neighbours at 2.70–3.20 Å and the next at 3.93)\n  Σ5(310) tilt, clean 2.38 J/m² at 0 K:\n    -0.56 eV, counted as 12.6 sites/nm² (in place of one W, 0.2 Å from site 1, with like sites only 2.57 Å apart, 10 neighbours at 2.58–3.01 Å and the next at 3.31)\n    -0.19 eV, counted as 12.6 sites/nm² (in place of one W, 0.1 Å from site 3, 13 neighbours at 2.70–3.20 Å and the next at 4.12)\n    -0.17 eV, counted as 6.3 sites/nm² (in place of one W, 0.1 Å from site 2, 14 neighbours at 2.65–3.39 Å and the next at 4.15)\n    -0.01 eV, counted as 6.3 sites/nm² (interstitial, 8 neighbours at 2.40–2.57 Å and the next at 3.13)\n  Σ5(210) tilt, clean 2.93 J/m² at 0 K:\n    -1.12 eV, counted as 4.5 sites/nm² (interstitial, 10 neighbours at 2.45–3.03 Å and the next at 3.98)\n    -1.04 eV, counted as 4.5 sites/nm² (in place of one W, 0.1 Å from site 4, 12 neighbours at 2.57–3.23 Å and the next at 4.06)\n    -1.01 eV, counted as 4.5 sites/nm² (in place of one W, 0.0 Å from site 1, 12 neighbours at 2.58–3.26 Å and the next at 4.03)\n    -0.93 eV, counted as 4.5 sites/nm² (in place of one W, 0.2 Å from site 10, with like sites only 2.83 Å apart, 14 neighbours at 2.71–3.39 Å and the next at 4.30)\n    Sites set aside, since the metal stayed rebuilt in the potential once the solute was gone: 3.\nTo the three boundaries together, at 750 K and a quarter of a monolayer, the free energy of segregation is -0.87 eV. It would be -0.95 without the vibrations and thermal expansion, which are the learned potential's, on the structures that it relaxed.", "cells": [{"cell": "clean grain", "k_mesh": [6, 6, 6], "energy_eV": -1330853.9643856292, "stress_GPa": [[0.0317, 0.0, -0.0], [0.0, 0.0317, 0.0], [-0.0, 0.0, 0.0317]], "total_site_moment_bohr_magnetons": 0.0, "start_made_by": "the ideal lattice", "start_angstrom": {"symbols": ["W", "W", "W", "W", "W", "W", "W", "W", "W", "W", "W", "W", "W", "W", "W", "W", "W", "W", "W", "W", "W", "W", "W", "W", "W", "W", "W", "W", "W", "W", "W", "W", "W", "W", "W", "W", "W", "W", "W", "W", "W", "W", "W", "W", "W", "W", "W", "W", "W", "W", "W", "W", "W", "W", "W", "W", "W", "W", "W", "W", "W", "W", "W", "W", "W", "W", "W", "W", "W", "W", "W", "W", "W", "W", "W", "W", "W", "W", "W", "W", "W", "W", "W", "W", "W", "W", "W", "W", "W", "W", "W", "W", "W", "W", "W", "W", "W", "W", "W", "W", "W", "W", "W", "W", "W", "W", "W", "W", "W", "W", "W", "W", "W", "W", "W", "W", "W", "W", "W", "W", "W", "W", "W", "W", "W", "W", "W", "W"], "cell": [[12.6752, 0.0, 0.0], [0.0, 12.6752, 0.0], [0.0, 0.0, 12.6752]], "positions": [[0.0, 0.0, 0.0], [1.5844, 1.5844, 1.5844], [0.0, 0.0, 3.1688], [1.5844, 1.5844, 4.7532], [0.0, 0.0, 6.3376], [1.5844, 1.5844, 7.922], [0.0, 0.0, 9.5064], [1.5844, 1.5844, 11.0908], [0.0, 3.1688, 0.0], [1.5844, 4.7532, 1.5844], [0.0, 3.1688, 3.1688], [1.5844, 4.7532, 4.7532], [0.0, 3.1688, 6.3376], [1.5844, 4.7532, 7.922], [0.0, 3.1688, 9.5064], [1.5844, 4.7532, 11.0908], [0.0, 6.3376, 0.0], [1.5844, 7.922, 1.5844], [0.0, 6.3376, 3.1688], [1.5844, 7.922, 4.7532], [0.0, 6.3376, 6.3376], [1.5844, 7.922, 7.922], [0.0, 6.3376, 9.5064], [1.5844, 7.922, 11.0908], [0.0, 9.5064, 0.0], [1.5844, 11.0908, 1.5844], [0.0, 9.5064, 3.1688], [1.5844, 11.0908, 4.7532], [0.0, 9.5064, 6.3376], [1.5844, 11.0908, 7.922], [0.0, 9.5064, 9.5064], [1.5844, 11.0908, 11.0908], [3.1688, 0.0, 0.0], [4.7532, 1.5844, 1.5844], [3.1688, 0.0, 3.1688], [4.7532, 1.5844, 4.7532], [3.1688, 0.0, 6.3376], [4.7532, 1.5844, 7.922], [3.1688, 0.0, 9.5064], [4.7532, 1.5844, 11.0908], [3.1688, 3.1688, 0.0], [4.7532, 4.7532, 1.5844], [3.1688, 3.1688, 3.1688], [4.7532, 4.7532, 4.7532], [3.1688, 3.1688, 6.3376], [4.7532, 4.7532, 7.922], [3.1688, 3.1688, 9.5064], [4.7532, 4.7532, 11.0908], [3.1688, 6.3376, 0.0], [4.7532, 7.922, 1.5844], [3.1688, 6.3376, 3.1688], [4.7532, 7.922, 4.7532], [3.1688, 6.3376, 6.3376], [4.7532, 7.922, 7.922], [3.1688, 6.3376, 9.5064], [4.7532, 7.922, 11.0908], [3.1688, 9.5064, 0.0], [4.7532, 11.0908, 1.5844], [3.1688, 9.5064, 3.1688], [4.7532, 11.0908, 4.7532], [3.1688, 9.5064, 6.3376], [4.7532, 11.0908, 7.922], [3.1688, 9.5064, 9.5064], [4.7532, 11.0908, 11.0908], [6.3376, 0.0, 0.0], [7.922, 1.5844, 1.5844], [6.3376, 0.0, 3.1688], [7.922, 1.5844, 4.7532], [6.3376, 0.0, 6.3376], [7.922, 1.5844, 7.922], [6.3376, 0.0, 9.5064], [7.922, 1.5844, 11.0908], [6.3376, 3.1688, 0.0], [7.922, 4.7532, 1.5844], [6.3376, 3.1688, 3.1688], [7.922, 4.7532, 4.7532], [6.3376, 3.1688, 6.3376], [7.922, 4.7532, 7.922], [6.3376, 3.1688, 9.5064], [7.922, 4.7532, 11.0908], [6.3376, 6.3376, 0.0], [7.922, 7.922, 1.5844], [6.3376, 6.3376, 3.1688], [7.922, 7.922, 4.7532], [6.3376, 6.3376, 6.3376], [7.922, 7.922, 7.922], [6.3376, 6.3376, 9.5064], [7.922, 7.922, 11.0908], [6.3376, 9.5064, 0.0], [7.922, 11.0908, 1.5844], [6.3376, 9.5064, 3.1688], [7.922, 11.0908, 4.7532], [6.3376, 9.5064, 6.3376], [7.922, 11.0908, 7.922], [6.3376, 9.5064, 9.5064], [7.922, 11.0908, 11.0908], [9.5064, 0.0, 0.0], [11.0908, 1.5844, 1.5844], [9.5064, 0.0, 3.1688], [11.0908, 1.5844, 4.7532], [9.5064, 0.0, 6.3376], [11.0908, 1.5844, 7.922], [9.5064, 0.0, 9.5064], [11.0908, 1.5844, 11.0908], [9.5064, 3.1688, 0.0], [11.0908, 4.7532, 1.5844], [9.5064, 3.1688, 3.1688], [11.0908, 4.7532, 4.7532], [9.5064, 3.1688, 6.3376], [11.0908, 4.7532, 7.922], [9.5064, 3.1688, 9.5064], [11.0908, 4.7532, 11.0908], [9.5064, 6.3376, 0.0], [11.0908, 7.922, 1.5844], [9.5064, 6.3376, 3.1688], [11.0908, 7.922, 4.7532], [9.5064, 6.3376, 6.3376], [11.0908, 7.922, 7.922], [9.5064, 6.3376, 9.5064], [11.0908, 7.922, 11.0908], [9.5064, 9.5064, 0.0], [11.0908, 11.0908, 1.5844], [9.5064, 9.5064, 3.1688], [11.0908, 11.0908, 4.7532], [9.5064, 9.5064, 6.3376], [11.0908, 11.0908, 7.922], [9.5064, 9.5064, 9.5064], [11.0908, 11.0908, 11.0908]]}, "relaxed_by_dft_angstrom": {"symbols": ["W", "W", "W", "W", "W", "W", "W", "W", "W", "W", "W", "W", "W", "W", "W", "W", "W", "W", "W", "W", "W", "W", "W", "W", "W", "W", "W", "W", "W", "W", "W", "W", "W", "W", "W", "W", "W", "W", "W", "W", "W", "W", "W", "W", "W", "W", "W", "W", "W", "W", "W", "W", "W", "W", "W", "W", "W", "W", "W", "W", "W", "W", "W", "W", "W", "W", "W", "W", "W", "W", "W", "W", "W", "W", "W", "W", "W", "W", "W", "W", "W", "W", "W", "W", "W", "W", "W", "W", "W", "W", "W", "W", "W", "W", "W", "W", "W", "W", "W", "W", "W", "W", "W", "W", "W", "W", "W", "W", "W", "W", "W", "W", "W", "W", "W", "W", "W", "W", "W", "W", "W", "W", "W", "W", "W", "W", "W", "W"], "cell": [[12.6752, 0.0, 0.0], [0.0, 12.6752, 0.0], [0.0, 0.0, 12.6752]], "positions": [[-0.0, -0.0, -0.0], [1.5844, 1.5844, 1.5844], [-0.0, -0.0, 3.1688], [1.5844, 1.5844, 4.7532], [-0.0, -0.0, 6.3376], [1.5844, 1.5844, 7.922], [-0.0, -0.0, 9.5064], [1.5844, 1.5844, 11.0908], [-0.0, 3.1688, -0.0], [1.5844, 4.7532, 1.5844], [-0.0, 3.1688, 3.1688], [1.5844, 4.7532, 4.7532], [-0.0, 3.1688, 6.3376], [1.5844, 4.7532, 7.922], [-0.0, 3.1688, 9.5064], [1.5844, 4.7532, 11.0908], [-0.0, 6.3376, -0.0], [1.5844, 7.922, 1.5844], [-0.0, 6.3376, 3.1688], [1.5844, 7.922, 4.7532], [-0.0, 6.3376, 6.3376], [1.5844, 7.922, 7.922], [-0.0, 6.3376, 9.5064], [1.5844, 7.922, 11.0908], [-0.0, 9.5064, -0.0], [1.5844, 11.0908, 1.5844], [-0.0, 9.5064, 3.1688], [1.5844, 11.0908, 4.7532], [-0.0, 9.5064, 6.3376], [1.5844, 11.0908, 7.922], [-0.0, 9.5064, 9.5064], [1.5844, 11.0908, 11.0908], [3.1688, -0.0, -0.0], [4.7532, 1.5844, 1.5844], [3.1688, -0.0, 3.1688], [4.7532, 1.5844, 4.7532], [3.1688, -0.0, 6.3376], [4.7532, 1.5844, 7.922], [3.1688, -0.0, 9.5064], [4.7532, 1.5844, 11.0908], [3.1688, 3.1688, -0.0], [4.7532, 4.7532, 1.5844], [3.1688, 3.1688, 3.1688], [4.7532, 4.7532, 4.7532], [3.1688, 3.1688, 6.3376], [4.7532, 4.7532, 7.922], [3.1688, 3.1688, 9.5064], [4.7532, 4.7532, 11.0908], [3.1688, 6.3376, -0.0], [4.7532, 7.922, 1.5844], [3.1688, 6.3376, 3.1688], [4.7532, 7.922, 4.7532], [3.1688, 6.3376, 6.3376], [4.7532, 7.922, 7.922], [3.1688, 6.3376, 9.5064], [4.7532, 7.922, 11.0908], [3.1688, 9.5064, -0.0], [4.7532, 11.0908, 1.5844], [3.1688, 9.5064, 3.1688], [4.7532, 11.0908, 4.7532], [3.1688, 9.5064, 6.3376], [4.7532, 11.0908, 7.922], [3.1688, 9.5064, 9.5064], [4.7532, 11.0908, 11.0908], [6.3376, -0.0, -0.0], [7.922, 1.5844, 1.5844], [6.3376, -0.0, 3.1688], [7.922, 1.5844, 4.7532], [6.3376, -0.0, 6.3376], [7.922, 1.5844, 7.922], [6.3376, -0.0, 9.5064], [7.922, 1.5844, 11.0908], [6.3376, 3.1688, -0.0], [7.922, 4.7532, 1.5844], [6.3376, 3.1688, 3.1688], [7.922, 4.7532, 4.7532], [6.3376, 3.1688, 6.3376], [7.922, 4.7532, 7.922], [6.3376, 3.1688, 9.5064], [7.922, 4.7532, 11.0908], [6.3376, 6.3376, -0.0], [7.922, 7.922, 1.5844], [6.3376, 6.3376, 3.1688], [7.922, 7.922, 4.7532], [6.3376, 6.3376, 6.3376], [7.922, 7.922, 7.922], [6.3376, 6.3376, 9.5064], [7.922, 7.922, 11.0908], [6.3376, 9.5064, -0.0], [7.922, 11.0908, 1.5844], [6.3376, 9.5064, 3.1688], [7.922, 11.0908, 4.7532], [6.3376, 9.5064, 6.3376], [7.922, 11.0908, 7.922], [6.3376, 9.5064, 9.5064], [7.922, 11.0908, 11.0908], [9.5064, -0.0, -0.0], [11.0908, 1.5844, 1.5844], [9.5064, -0.0, 3.1688], [11.0908, 1.5844, 4.7532], [9.5064, -0.0, 6.3376], [11.0908, 1.5844, 7.922], [9.5064, -0.0, 9.5064], [11.0908, 1.5844, 11.0908], [9.5064, 3.1688, -0.0], [11.0908, 4.7532, 1.5844], [9.5064, 3.1688, 3.1688], [11.0908, 4.7532, 4.7532], [9.5064, 3.1688, 6.3376], [11.0908, 4.7532, 7.922], [9.5064, 3.1688, 9.5064], [11.0908, 4.7532, 11.0908], [9.5064, 6.3376, -0.0], [11.0908, 7.922, 1.5844], [9.5064, 6.3376, 3.1688], [11.0908, 7.922, 4.7532], [9.5064, 6.3376, 6.3376], [11.0908, 7.922, 7.922], [9.5064, 6.3376, 9.5064], [11.0908, 7.922, 11.0908], [9.5064, 9.5064, -0.0], [11.0908, 11.0908, 1.5844], [9.5064, 9.5064, 3.1688], [11.0908, 11.0908, 4.7532], [9.5064, 9.5064, 6.3376], [11.0908, 11.0908, 7.922], [9.5064, 9.5064, 9.5064], [11.0908, 11.0908, 11.0908]]}}, {"cell": "grain with one Zn", "site": "in place of one W, 14 neighbours at 2.77–3.13 Å and the next at 4.48", "energy_from_the_grain_eV": 0.0, "k_mesh": [6, 6, 6], "energy_eV": -1323781.2793431578, "stress_GPa": [[0.3014, 0.0, -0.0], [0.0, 0.3014, -0.0], [-0.0, -0.0, 0.3014]], "total_site_moment_bohr_magnetons": 0.0, "start_made_by": "relaxation in the learned potential PET-OMat", "start_angstrom": {"symbols": ["Zn", "W", "W", "W", "W", "W", "W", "W", "W", "W", "W", "W", "W", "W", "W", "W", "W", "W", "W", "W", "W", "W", "W", "W", "W", "W", "W", "W", "W", "W", "W", "W", "W", "W", "W", "W", "W", "W", "W", "W", "W", "W", "W", "W", "W", "W", "W", "W", "W", "W", "W", "W", "W", "W", "W", "W", "W", "W", "W", "W", "W", "W", "W", "W", "W", "W", "W", "W", "W", "W", "W", "W", "W", "W", "W", "W", "W", "W", "W", "W", "W", "W", "W", "W", "W", "W", "W", "W", "W", "W", "W", "W", "W", "W", "W", "W", "W", "W", "W", "W", "W", "W", "W", "W", "W", "W", "W", "W", "W", "W", "W", "W", "W", "W", "W", "W", "W", "W", "W", "W", "W", "W", "W", "W", "W", "W", "W", "W"], "cell": [[12.6752, 0.0, 0.0], [0.0, 12.6752, 0.0], [0.0, 0.0, 12.6752]], "positions": [[0.000457, 0.001355, 0.004553], [1.594556, 1.595454, 1.598651], [0.000457, 0.001355, 3.141672], [1.584083, 1.584982, 4.760425], [0.000457, 0.001355, 6.342153], [1.584083, 1.584982, 7.92388], [0.000457, 0.001355, 9.542634], [1.594556, 1.595454, 11.085654], [0.000457, 3.138474, 0.004553], [1.584083, 4.757228, 1.588179], [0.000457, 3.16837, 3.171567], [1.583857, 4.753191, 4.756389], [0.000457, 3.168406, 6.342153], [1.583857, 4.753191, 7.927917], [0.000457, 3.16837, 9.512738], [1.584083, 4.757228, 11.096127], [0.000457, 6.338955, 0.004553], [1.584083, 7.920683, 1.588179], [0.000457, 6.338955, 3.171604], [1.583857, 7.924719, 4.756389], [0.000457, 6.338955, 6.342153], [1.583857, 7.924719, 7.927917], [0.000457, 6.338955, 9.512702], [1.584083, 7.920683, 11.096127], [0.000457, 9.539436, 0.004553], [1.594556, 11.082457, 1.598651], [0.000457, 9.509541, 3.171567], [1.584083, 11.092929, 4.760425], [0.000457, 9.509505, 6.342153], [1.584083, 11.092929, 7.92388], [0.000457, 9.509541, 9.512738], [1.594556, 11.082457, 11.085654], [3.137576, 0.001355, 0.004553], [4.75633, 1.584982, 1.588179], [3.167472, 0.001355, 3.171567], [4.752293, 1.584755, 4.756389], [3.167508, 0.001355, 6.342153], [4.752293, 1.584755, 7.927917], [3.167472, 0.001355, 9.512738], [4.75633, 1.584982, 11.096127], [3.167472, 3.16837, 0.004553], [4.752293, 4.753191, 1.587953], [3.167102, 3.168, 3.171198], [4.753566, 4.754464, 4.757661], [3.16843, 3.169328, 6.342153], [4.753566, 4.754464, 7.926644], [3.167102, 3.168, 9.513108], [4.752293, 4.753191, 11.096353], [3.167508, 6.338955, 0.004553], [4.752293, 7.924719, 1.587953], [3.16843, 6.338955, 3.172526], [4.753566, 7.923447, 4.757661], [3.17006, 6.338955, 6.342153], [4.753566, 7.923447, 7.926644], [3.16843, 6.338955, 9.51178], [4.752293, 7.924719, 11.096353], [3.167472, 9.509541, 0.004553], [4.75633, 11.092929, 1.588179], [3.167102, 9.50991, 3.171198], [4.752293, 11.093156, 4.756389], [3.16843, 9.508582, 6.342153], [4.752293, 11.093156, 7.927917], [3.167102, 9.50991, 9.513108], [4.75633, 11.092929, 11.096127], [6.338057, 0.001355, 0.004553], [7.919785, 1.584982, 1.588179], [6.338057, 0.001355, 3.171604], [7.923821, 1.584755, 4.756389], [6.338057, 0.001355, 6.342153], [7.923821, 1.584755, 7.927917], [6.338057, 0.001355, 9.512702], [7.919785, 1.584982, 11.096127], [6.338057, 3.168406, 0.004553], [7.923821, 4.753191, 1.587953], [6.338057, 3.169328, 3.172526], [7.922549, 4.754464, 4.757661], [6.338057, 3.170958, 6.342153], [7.922549, 4.754464, 7.926644], [6.338057, 3.169328, 9.51178], [7.923821, 4.753191, 11.096353], [6.338057, 6.338955, 0.004553], [7.923821, 7.924719, 1.587953], [6.338057, 6.338955, 3.174156], [7.922549, 7.923447, 4.757661], [6.338057, 6.338955, 6.342153], [7.922549, 7.923447, 7.926644], [6.338057, 6.338955, 9.51015], [7.923821, 7.924719, 11.096353], [6.338057, 9.509505, 0.004553], [7.919785, 11.092929, 1.588179], [6.338057, 9.508582, 3.172526], [7.923821, 11.093156, 4.756389], [6.338057, 9.506953, 6.342153], [7.923821, 11.093156, 7.927917], [6.338057, 9.508582, 9.51178], [7.919785, 11.092929, 11.096127], [9.538538, 0.001355, 0.004553], [11.081559, 1.595454, 1.598651], [9.508643, 0.001355, 3.171567], [11.092031, 1.584982, 4.760425], [9.508606, 0.001355, 6.342153], [11.092031, 1.584982, 7.92388], [9.508643, 0.001355, 9.512738], [11.081559, 1.595454, 11.085654], [9.508643, 3.16837, 0.004553], [11.092031, 4.757228, 1.588179], [9.509012, 3.168, 3.171198], [11.092257, 4.753191, 4.756389], [9.507684, 3.169328, 6.342153], [11.092257, 4.753191, 7.927917], [9.509012, 3.168, 9.513108], [11.092031, 4.757228, 11.096127], [9.508606, 6.338955, 0.004553], [11.092031, 7.920683, 1.588179], [9.507684, 6.338955, 3.172526], [11.092257, 7.924719, 4.756389], [9.506054, 6.338955, 6.342153], [11.092257, 7.924719, 7.927917], [9.507684, 6.338955, 9.51178], [11.092031, 7.920683, 11.096127], [9.508643, 9.509541, 0.004553], [11.081559, 11.082457, 1.598651], [9.509012, 9.50991, 3.171198], [11.092031, 11.092929, 4.760425], [9.507684, 9.508582, 6.342153], [11.092031, 11.092929, 7.92388], [9.509012, 9.50991, 9.513108], [11.081559, 11.082457, 11.085654]]}, "relaxed_by_dft_angstrom": {"symbols": ["Zn", "W", "W", "W", "W", "W", "W", "W", "W", "W", "W", "W", "W", "W", "W", "W", "W", "W", "W", "W", "W", "W", "W", "W", "W", "W", "W", "W", "W", "W", "W", "W", "W", "W", "W", "W", "W", "W", "W", "W", "W", "W", "W", "W", "W", "W", "W", "W", "W", "W", "W", "W", "W", "W", "W", "W", "W", "W", "W", "W", "W", "W", "W", "W", "W", "W", "W", "W", "W", "W", "W", "W", "W", "W", "W", "W", "W", "W", "W", "W", "W", "W", "W", "W", "W", "W", "W", "W", "W", "W", "W", "W", "W", "W", "W", "W", "W", "W", "W", "W", "W", "W", "W", "W", "W", "W", "W", "W", "W", "W", "W", "W", "W", "W", "W", "W", "W", "W", "W", "W", "W", "W", "W", "W", "W", "W", "W", "W"], "cell": [[12.6752, 0.0, 0.0], [0.0, 12.6752, 0.0], [0.0, 0.0, 12.6752]], "positions": [[0.000457, 0.001355, 0.004553], [1.598485, 1.599383, 1.602581], [0.000457, 0.001355, 3.13602], [1.584105, 1.585003, 4.761397], [0.000457, 0.001355, 6.342153], [1.584105, 1.585003, 7.922909], [0.000457, 0.001355, 9.548286], [1.598485, 1.599383, 11.081725], [0.000457, 3.132822, 0.004553], [1.584105, 4.758199, 1.588201], [0.000457, 3.171268, 3.174465], [1.584087, 4.753584, 4.756782], [0.000457, 3.169145, 6.342153], [1.584087, 4.753584, 7.927524], [0.000457, 3.171268, 9.50984], [1.584105, 4.758199, 11.096105], [0.000457, 6.338955, 0.004553], [1.584105, 7.919711, 1.588201], [0.000457, 6.338955, 3.172343], [1.584087, 7.924326, 4.756782], [0.000457, 6.338955, 6.342153], [1.584087, 7.924326, 7.927524], [0.000457, 6.338955, 9.511963], [1.584105, 7.919711, 11.096105], [0.000457, 9.545088, 0.004553], [1.598485, 11.078527, 1.602581], [0.000457, 9.506643, 3.174465], [1.584105, 11.092907, 4.761397], [0.000457, 9.508765, 6.342153], [1.584105, 11.092907, 7.922909], [0.000457, 9.506643, 9.50984], [1.598485, 11.078527, 11.081725], [3.131924, 0.001355, 0.004553], [4.757301, 1.585003, 1.588201], [3.17037, 0.001355, 3.174465], [4.752686, 1.584985, 4.756782], [3.168247, 0.001355, 6.342153], [4.752686, 1.584985, 7.927524], [3.17037, 0.001355, 9.50984], [4.757301, 1.585003, 11.096105], [3.17037, 3.171268, 0.004553], [4.752686, 4.753584, 1.588183], [3.168049, 3.168948, 3.172145], [4.753329, 4.754227, 4.757425], [3.168245, 3.169143, 6.342153], [4.753329, 4.754227, 7.926881], [3.168049, 3.168948, 9.512161], [4.752686, 4.753584, 11.096123], [3.168247, 6.338955, 0.004553], [4.752686, 7.924326, 1.588183], [3.168245, 6.338955, 3.172341], [4.753329, 7.923683, 4.757425], [3.171534, 6.338955, 6.342153], [4.753329, 7.923683, 7.926881], [3.168245, 6.338955, 9.511965], [4.752686, 7.924326, 11.096123], [3.17037, 9.506643, 0.004553], [4.757301, 11.092907, 1.588201], [3.168049, 9.508963, 3.172145], [4.752686, 11.092925, 4.756782], [3.168245, 9.508767, 6.342153], [4.752686, 11.092925, 7.927524], [3.168049, 9.508963, 9.512161], [4.757301, 11.092907, 11.096105], [6.338057, 0.001355, 0.004553], [7.918813, 1.585003, 1.588201], [6.338057, 0.001355, 3.172343], [7.923428, 1.584985, 4.756782], [6.338057, 0.001355, 6.342153], [7.923428, 1.584985, 7.927524], [6.338057, 0.001355, 9.511963], [7.918813, 1.585003, 11.096105], [6.338057, 3.169145, 0.004553], [7.923428, 4.753584, 1.588183], [6.338057, 3.169143, 3.172341], [7.922785, 4.754227, 4.757425], [6.338057, 3.172432, 6.342153], [7.922785, 4.754227, 7.926881], [6.338057, 3.169143, 9.511965], [7.923428, 4.753584, 11.096123], [6.338057, 6.338955, 0.004553], [7.923428, 7.924326, 1.588183], [6.338057, 6.338955, 3.17563], [7.922785, 7.923683, 4.757425], [6.338057, 6.338955, 6.342153], [7.922785, 7.923683, 7.926881], [6.338057, 6.338955, 9.508676], [7.923428, 7.924326, 11.096123], [6.338057, 9.508765, 0.004553], [7.918813, 11.092907, 1.588201], [6.338057, 9.508767, 3.172341], [7.923428, 11.092925, 4.756782], [6.338057, 9.505478, 6.342153], [7.923428, 11.092925, 7.927524], [6.338057, 9.508767, 9.511965], [7.918813, 11.092907, 11.096105], [9.54419, 0.001355, 0.004553], [11.077629, 1.599383, 1.602581], [9.505745, 0.001355, 3.174465], [11.092009, 1.585003, 4.761397], [9.507867, 0.001355, 6.342153], [11.092009, 1.585003, 7.922909], [9.505745, 0.001355, 9.50984], [11.077629, 1.599383, 11.081725], [9.505745, 3.171268, 0.004553], [11.092009, 4.758199, 1.588201], [9.508065, 3.168948, 3.172145], [11.092027, 4.753584, 4.756782], [9.507869, 3.169143, 6.342153], [11.092027, 4.753584, 7.927524], [9.508065, 3.168948, 9.512161], [11.092009, 4.758199, 11.096105], [9.507867, 6.338955, 0.004553], [11.092009, 7.919711, 1.588201], [9.507869, 6.338955, 3.172341], [11.092027, 7.924326, 4.756782], [9.50458, 6.338955, 6.342153], [11.092027, 7.924326, 7.927524], [9.507869, 6.338955, 9.511965], [11.092009, 7.919711, 11.096105], [9.505745, 9.506643, 0.004553], [11.077629, 11.078527, 1.602581], [9.508065, 9.508963, 3.172145], [11.092009, 11.092907, 4.761397], [9.507869, 9.508767, 6.342153], [11.092009, 11.092907, 7.922909], [9.508065, 9.508963, 9.512161], [11.077629, 11.078527, 11.081725]]}}, {"cell": "clean Σ3(111) tilt boundary", "k_mesh": [5, 5, 2], "energy_eV": -998118.0298213629, "stress_GPa": [[3.2011, 0.0045, -0.0], [0.0045, 3.2063, 0.0], [-0.0, 0.0, 0.6049]], "total_site_moment_bohr_magnetons": 0.0, "start_made_by": "relaxation in the learned potential PET-OMat", "start_angstrom": {"symbols": ["W", "W", "W", "W", "W", "W", "W", "W", "W", "W", "W", "W", "W", "W", "W", "W", "W", "W", "W", "W", "W", "W", "W", "W", "W", "W", "W", "W", "W", "W", "W", "W", "W", "W", "W", "W", "W", "W", "W", "W", "W", "W", "W", "W", "W", "W", "W", "W", "W", "W", "W", "W", "W", "W", "W", "W", "W", "W", "W", "W", "W", "W", "W", "W", "W", "W", "W", "W", "W", "W", "W", "W", "W", "W", "W", "W", "W", "W", "W", "W", "W", "W", "W", "W", "W", "W", "W", "W", "W", "W", "W", "W", "W", "W", "W", "W"], "cell": [[8.96272, -0.0, -0.0], [4.48136, 7.761943, -0.0], [-2.24068, 1.293657, 22.683283]], "positions": [[3.373783, 1.951391, 17.48035], [5.614534, 3.245007, 18.725477], [7.855053, 4.538757, 19.48855], [3.374066, 1.951228, 20.377689], [5.614447, 3.245057, 21.345914], [7.854928, 4.538829, 22.229298], [1.132801, 0.657908, 0.478503], [3.373283, 1.95168, 1.361887], [5.613664, 3.245509, 2.330112], [1.132676, 0.65798, 3.219251], [3.373195, 1.95173, 3.982324], [5.613946, 3.245346, 5.227451], [5.614208, 3.245195, 16.236951], [3.373164, 4.539063, 15.473301], [3.37325, 1.951699, 14.583852], [5.613972, 3.245331, 13.614098], [3.37338, 4.538938, 12.741907], [3.373524, 1.95154, 11.819066], [5.614205, 3.245197, 10.888735], [1.132989, 0.657799, 9.965894], [3.373757, 1.951406, 9.093703], [5.614479, 3.245039, 8.123949], [1.133206, 0.657674, 7.2345], [3.373521, 1.951542, 6.47085], [5.614463, 5.832362, 17.48035], [7.855214, 7.125979, 18.725477], [10.095733, 8.419729, 19.48855], [5.614745, 5.832199, 20.377689], [7.855127, 7.126029, 21.345914], [10.095608, 8.419801, 22.229298], [3.373481, 4.538879, 0.478503], [5.613963, 5.832651, 1.361887], [7.854344, 7.126481, 2.330112], [3.373356, 4.538952, 3.219251], [5.613875, 5.832702, 3.982324], [7.854626, 7.126318, 5.227451], [7.854888, 7.126167, 16.236951], [5.613844, 8.420034, 15.473301], [5.61393, 5.83267, 14.583852], [7.854652, 7.126303, 13.614098], [5.61406, 8.419909, 12.741907], [5.614204, 5.832512, 11.819066], [7.854885, 7.126169, 10.888735], [3.373669, 4.538771, 9.965894], [5.614437, 5.832377, 9.093703], [7.855159, 7.12601, 8.123949], [3.373886, 4.538646, 7.2345], [5.614201, 5.832514, 6.47085], [-1.107577, 1.951391, 17.48035], [1.133174, 3.245007, 18.725477], [3.373693, 4.538757, 19.48855], [-1.107294, 1.951228, 20.377689], [1.133087, 3.245057, 21.345914], [3.373568, 4.538829, 22.229298], [5.614161, 0.657908, 0.478503], [7.854642, 1.95168, 1.361887], [10.095024, 3.245509, 2.330112], [5.614036, 0.65798, 3.219251], [7.854555, 1.95173, 3.982324], [10.095306, 3.245346, 5.227451], [1.132848, 3.245195, 16.236951], [7.854524, 4.539063, 15.473301], [7.85461, 1.951699, 14.583852], [1.132612, 3.245331, 13.614098], [7.85474, 4.538938, 12.741907], [7.854884, 1.95154, 11.819066], [1.132845, 3.245197, 10.888735], [5.614349, 0.657799, 9.965894], [7.855117, 1.951406, 9.093703], [1.133119, 3.245039, 8.123949], [5.614566, 0.657674, 7.2345], [7.854881, 1.951542, 6.47085], [1.133103, 5.832362, 17.48035], [3.373854, 7.125979, 18.725477], [5.614373, 8.419729, 19.48855], [1.133386, 5.832199, 20.377689], [3.373767, 7.126029, 21.345914], [5.614248, 8.419801, 22.229298], [7.854841, 4.538879, 0.478503], [10.095322, 5.832651, 1.361887], [12.335704, 7.126481, 2.330112], [7.854716, 4.538952, 3.219251], [10.095235, 5.832702, 3.982324], [12.335986, 7.126318, 5.227451], [3.373528, 7.126167, 16.236951], [10.095204, 8.420034, 15.473301], [10.09529, 5.83267, 14.583852], [3.373292, 7.126303, 13.614098], [10.09542, 8.419909, 12.741907], [10.095564, 5.832512, 11.819066], [3.373525, 7.126169, 10.888735], [7.855029, 4.538771, 9.965894], [10.095797, 5.832377, 9.093703], [3.373799, 7.12601, 8.123949], [7.855245, 4.538646, 7.2345], [10.095561, 5.832514, 6.47085]]}, "relaxed_by_dft_angstrom": {"symbols": ["W", "W", "W", "W", "W", "W", "W", "W", "W", "W", "W", "W", "W", "W", "W", "W", "W", "W", "W", "W", "W", "W", "W", "W", "W", "W", "W", "W", "W", "W", "W", "W", "W", "W", "W", "W", "W", "W", "W", "W", "W", "W", "W", "W", "W", "W", "W", "W", "W", "W", "W", "W", "W", "W", "W", "W", "W", "W", "W", "W", "W", "W", "W", "W", "W", "W", "W", "W", "W", "W", "W", "W", "W", "W", "W", "W", "W", "W", "W", "W", "W", "W", "W", "W", "W", "W", "W", "W", "W", "W", "W", "W", "W", "W", "W", "W"], "cell": [[8.96272, 0.0, 0.0], [4.48136, 7.761943, 0.0], [-2.24068, 1.293657, 22.683283]], "positions": [[3.37345, 1.951583, 17.48807], [5.614173, 3.245215, 18.728719], [7.8549, 4.538845, 19.471028], [3.373553, 1.951524, 20.388191], [5.614162, 3.245222, 21.335154], [7.854886, 4.538853, 22.244527], [1.132843, 0.657884, 0.463274], [3.373567, 1.951516, 1.372647], [5.614177, 3.245213, 2.31961], [1.132829, 0.657892, 3.236773], [3.373556, 1.951522, 3.979082], [5.61428, 3.245154, 5.219731], [5.614155, 3.245226, 16.237531], [3.373458, 4.538893, 15.479676], [3.373469, 1.951572, 14.577424], [5.614112, 3.245251, 13.626086], [3.373487, 4.538876, 12.730171], [3.373558, 1.951521, 11.828872], [5.614171, 3.245217, 10.878929], [1.132883, 0.657861, 9.97763], [3.373617, 1.951486, 9.081715], [5.614261, 3.245165, 8.130377], [1.132911, 0.657844, 7.228125], [3.373575, 1.951511, 6.47027], [5.61413, 5.832555, 17.48807], [7.854853, 7.126187, 18.728719], [10.09558, 8.419817, 19.471028], [5.614233, 5.832495, 20.388191], [7.854842, 7.126193, 21.335154], [10.095566, 8.419825, 22.244527], [3.373523, 4.538855, 0.463274], [5.614247, 5.832487, 1.372647], [7.854857, 7.126185, 2.31961], [3.373509, 4.538863, 3.236773], [5.614236, 5.832494, 3.979082], [7.85496, 7.126125, 5.219731], [7.854835, 7.126198, 16.237531], [5.614138, 8.419864, 15.479676], [5.614149, 5.832544, 14.577424], [7.854792, 7.126222, 13.626086], [5.614167, 8.419848, 12.730171], [5.614238, 5.832492, 11.828872], [7.854851, 7.126188, 10.878929], [3.373563, 4.538832, 9.97763], [5.614297, 5.832458, 9.081715], [7.854941, 7.126136, 8.130377], [3.373591, 4.538816, 7.228125], [5.614255, 5.832483, 6.47027], [-1.10791, 1.951583, 17.48807], [1.132813, 3.245215, 18.728719], [3.37354, 4.538845, 19.471028], [-1.107807, 1.951524, 20.388191], [1.132802, 3.245222, 21.335154], [3.373526, 4.538853, 22.244527], [5.614203, 0.657884, 0.463274], [7.854927, 1.951516, 1.372647], [10.095537, 3.245213, 2.31961], [5.614189, 0.657892, 3.236773], [7.854916, 1.951522, 3.979082], [10.09564, 3.245154, 5.219731], [1.132795, 3.245226, 16.237531], [7.854818, 4.538893, 15.479676], [7.854829, 1.951572, 14.577424], [1.132752, 3.245251, 13.626086], [7.854847, 4.538876, 12.730171], [7.854918, 1.951521, 11.828872], [1.132811, 3.245217, 10.878929], [5.614243, 0.657861, 9.97763], [7.854977, 1.951486, 9.081715], [1.132901, 3.245165, 8.130377], [5.614271, 0.657844, 7.228125], [7.854935, 1.951511, 6.47027], [1.13277, 5.832555, 17.48807], [3.373493, 7.126187, 18.728719], [5.61422, 8.419817, 19.471028], [1.132873, 5.832495, 20.388191], [3.373482, 7.126193, 21.335154], [5.614206, 8.419825, 22.244527], [7.854883, 4.538855, 0.463274], [10.095607, 5.832487, 1.372647], [12.336217, 7.126185, 2.31961], [7.854869, 4.538863, 3.236773], [10.095596, 5.832494, 3.979082], [12.33632, 7.126125, 5.219731], [3.373475, 7.126198, 16.237531], [10.095498, 8.419864, 15.479676], [10.095509, 5.832544, 14.577424], [3.373432, 7.126222, 13.626086], [10.095527, 8.419848, 12.730171], [10.095598, 5.832492, 11.828872], [3.373491, 7.126188, 10.878929], [7.854923, 4.538832, 9.97763], [10.095657, 5.832458, 9.081715], [3.373581, 7.126136, 8.130377], [7.854951, 4.538816, 7.228125], [10.095615, 5.832483, 6.47027]]}}, {"cell": "Σ3(111) tilt boundary with one Zn", "site": "interstitial, 11 neighbours at 2.33–2.87 Å and the next at 3.96", "energy_from_the_grain_eV": -0.914, "k_mesh": [5, 5, 2], "energy_eV": -1001443.4175922775, "stress_GPa": [[2.0446, 0.0019, -0.0148], [0.0019, 2.0467, 0.0085], [-0.0148, 0.0085, -2.8828]], "total_site_moment_bohr_magnetons": 0.0, "start_made_by": "relaxation in the learned potential PET-OMat", "start_angstrom": {"symbols": ["W", "W", "W", "W", "W", "W", "W", "W", "W", "W", "W", "W", "W", "W", "W", "W", "W", "W", "W", "W", "W", "W", "W", "W", "W", "W", "W", "W", "W", "W", "W", "W", "W", "W", "W", "W", "W", "W", "W", "W", "W", "W", "W", "W", "W", "W", "W", "W", "W", "W", "W", "W", "W", "W", "W", "W", "W", "W", "W", "W", "W", "W", "W", "W", "W", "W", "W", "W", "W", "W", "W", "W", "W", "W", "W", "W", "W", "W", "W", "W", "W", "W", "W", "W", "W", "W", "W", "W", "W", "W", "W", "W", "W", "W", "W", "W", "Zn"], "cell": [[8.96272, 0.0, 0.0], [4.48136, 7.761943, 0.0], [-2.24068, 1.293657, 22.683283]], "positions": [[3.36654, 1.957777, 17.487764], [5.60905, 3.250852, 18.722126], [7.846598, 4.542751, 19.444662], [3.369434, 1.957192, 20.366548], [5.609164, 3.250788, 21.312897], [7.843431, 4.540509, 22.201796], [1.130763, 0.661765, 0.434654], [3.368486, 1.936452, 1.329315], [5.63161, 3.237828, 2.256886], [1.128004, 0.663358, 3.222099], [3.368925, 1.974249, 3.96212], [5.675183, 3.212672, 5.222974], [5.605741, 3.252764, 16.244968], [3.364248, 4.54689, 15.505806], [3.363826, 1.958221, 14.604037], [5.606961, 3.25206, 13.653911], [3.364193, 4.546923, 12.786547], [3.364172, 1.953119, 11.868852], [5.612595, 3.248807, 10.927262], [1.126817, 0.664043, 10.0143], [3.364275, 1.939707, 9.134278], [5.625931, 3.241108, 8.202507], [1.124502, 0.665378, 7.251535], [3.363751, 1.977055, 6.495193], [5.607631, 5.839462, 17.487764], [7.845555, 7.134235, 18.719285], [10.090367, 8.429073, 19.444662], [5.609586, 5.837248, 20.366548], [7.843047, 7.135682, 21.307703], [10.090725, 8.432937, 22.201796], [3.368564, 4.544398, 0.326039], [5.627073, 5.84844, 1.329315], [7.850064, 7.131632, 2.310077], [3.368628, 4.544361, 2.896425], [5.594559, 5.829161, 3.96212], [7.848514, 7.132527, 5.223015], [7.84529, 7.134388, 16.242274], [5.604456, 8.428135, 15.499105], [5.60589, 5.841591, 14.604037], [7.84537, 7.134342, 13.648027], [5.604822, 8.427924, 12.760555], [5.610482, 5.843842, 11.868852], [7.845634, 7.13419, 10.914819], [3.364035, 4.547013, 10.118428], [5.622148, 5.850458, 9.134278], [7.845763, 7.134115, 8.149729], [3.363266, 4.547457, 7.570826], [5.589543, 5.832239, 6.495193], [-1.114784, 1.958231, 17.487171], [1.128066, 3.245945, 18.720755], [3.371555, 4.542671, 19.444677], [-1.113174, 1.957303, 20.366601], [1.127656, 3.243213, 21.307993], [3.375207, 4.540562, 22.20171], [5.606501, 0.661754, 0.434385], [7.849793, 1.95716, 1.349321], [10.068369, 3.237857, 2.257025], [5.608507, 0.663382, 3.221827], [7.849285, 1.957453, 3.974129], [10.020664, 3.211843, 5.22458], [1.12134, 3.253267, 16.24444], [7.84443, 4.547115, 15.498663], [7.845434, 1.959676, 14.600747], [1.120943, 3.252118, 13.653582], [7.845334, 4.546804, 12.760409], [7.845757, 1.959491, 11.862442], [1.115792, 3.248853, 10.926928], [5.601624, 0.664163, 10.014595], [7.845392, 1.9597, 9.113548], [1.101744, 3.241089, 8.202425], [5.6034, 0.665831, 7.251291], [7.845042, 1.959903, 6.485814], [1.125315, 5.839539, 17.482024], [3.372808, 7.133953, 18.720755], [5.60907, 8.42547, 19.453367], [1.127984, 5.837997, 20.33227], [3.37497, 7.135674, 21.307993], [5.609384, 8.425289, 22.217308], [7.850001, 4.547611, 0.434385], [10.072953, 5.848247, 1.329085], [12.331325, 7.157411, 2.257025], [7.849595, 4.545059, 3.221827], [10.105237, 5.829608, 3.961699], [12.330001, 7.211732, 5.22458], [3.363105, 7.136117, 16.24444], [10.085504, 8.42877, 15.498663], [10.084691, 5.84147, 14.603109], [3.363902, 7.137036, 13.653582], [10.086226, 8.428142, 12.760409], [10.080653, 5.843801, 11.868785], [3.364153, 7.143129, 10.926928], [7.845476, 4.550629, 10.014595], [10.069096, 5.850473, 9.134633], [3.363854, 7.159177, 8.202425], [7.844918, 4.548257, 7.251291], [10.101536, 5.831744, 6.494891], [3.365316, 4.546273, 5.227691]]}, "relaxed_by_dft_angstrom": {"symbols": ["W", "W", "W", "W", "W", "W", "W", "W", "W", "W", "W", "W", "W", "W", "W", "W", "W", "W", "W", "W", "W", "W", "W", "W", "W", "W", "W", "W", "W", "W", "W", "W", "W", "W", "W", "W", "W", "W", "W", "W", "W", "W", "W", "W", "W", "W", "W", "W", "W", "W", "W", "W", "W", "W", "W", "W", "W", "W", "W", "W", "W", "W", "W", "W", "W", "W", "W", "W", "W", "W", "W", "W", "W", "W", "W", "W", "W", "W", "W", "W", "W", "W", "W", "W", "W", "W", "W", "W", "W", "W", "W", "W", "W", "W", "W", "W", "Zn"], "cell": [[8.96272, 0.0, 0.0], [4.48136, 7.761943, 0.0], [-2.24068, 1.293657, 22.683283]], "positions": [[3.364282, 1.95729, 17.487484], [5.608259, 3.25131, 18.721697], [7.847124, 4.542979, 19.436588], [3.369662, 1.957574, 20.358111], [5.608824, 3.250983, 21.311521], [7.843896, 4.541209, 22.194187], [1.131319, 0.661444, 0.430658], [3.368051, 1.936531, 1.326944], [5.628487, 3.239631, 2.250614], [1.125358, 0.664885, 3.209408], [3.367758, 1.979203, 3.964636], [5.669401, 3.216009, 5.224479], [5.606675, 3.252225, 16.248274], [3.364953, 4.546483, 15.511586], [3.363299, 1.95733, 14.611402], [5.606703, 3.252208, 13.657748], [3.364733, 4.54661, 12.789519], [3.36445, 1.953722, 11.87028], [5.612968, 3.248591, 10.933795], [1.128669, 0.662973, 10.019887], [3.364586, 1.941134, 9.138456], [5.623992, 3.242226, 8.209117], [1.121931, 0.666864, 7.262144], [3.365194, 1.976285, 6.497165], [5.606924, 5.841661, 17.487484], [7.842465, 7.136019, 18.712435], [10.090434, 8.428504, 19.436588], [5.609369, 5.83686, 20.358111], [7.844842, 7.134647, 21.305684], [10.090352, 8.432185, 22.194187], [3.368135, 4.544646, 0.339526], [5.626787, 5.848776, 1.326944], [7.849299, 7.132074, 2.30677], [3.367996, 4.544726, 2.894638], [5.589685, 5.827694, 3.964636], [7.847641, 7.133031, 5.224605], [7.847953, 7.132851, 16.241815], [5.605097, 8.427764, 15.507376], [5.606398, 5.842492, 14.611402], [7.845725, 7.134137, 13.652509], [5.605242, 8.427681, 12.768155], [5.610099, 5.8433, 11.87028], [7.845681, 7.134162, 10.92172], [3.364687, 4.546637, 10.108724], [5.621068, 5.849475, 9.138456], [7.846165, 7.133883, 8.151842], [3.364941, 4.54649, 7.560694], [5.59093, 5.831374, 6.497165], [-1.113648, 1.957576, 17.486851], [1.128109, 3.243294, 18.713102], [3.370298, 4.543398, 19.437431], [-1.114395, 1.958007, 20.358004], [1.12737, 3.245602, 21.305709], [3.373912, 4.541311, 22.194298], [5.604906, 0.661382, 0.430458], [7.849338, 1.957422, 1.342847], [10.070223, 3.239565, 2.250609], [5.610171, 0.664856, 3.209171], [7.849025, 1.957603, 3.970295], [10.025817, 3.216046, 5.224639], [1.121458, 3.255034, 16.242428], [7.844677, 4.546703, 15.505372], [7.845977, 1.959363, 14.604995], [1.121664, 3.252479, 13.655026], [7.845101, 4.547166, 12.767465], [7.84544, 1.959673, 11.863436], [1.115679, 3.248603, 10.933697], [5.600372, 0.663124, 10.019287], [7.846192, 1.959239, 9.120187], [1.105649, 3.242277, 8.209136], [5.608174, 0.666896, 7.262305], [7.846602, 1.959002, 6.487042], [1.125071, 5.83968, 17.480564], [3.375126, 7.135241, 18.713102], [5.608315, 8.425906, 19.447192], [1.12724, 5.838427, 20.328618], [3.372758, 7.134727, 21.305709], [5.608789, 8.425632, 22.205421], [7.849526, 4.549178, 0.430458], [10.072085, 5.848748, 1.32634], [12.330773, 7.154951, 2.250609], [7.84915, 4.542881, 3.209171], [10.108344, 5.827813, 3.963831], [12.328937, 7.205168, 5.224639], [3.361633, 7.135131, 16.242428], [10.085985, 8.428761, 15.505372], [10.084334, 5.841675, 14.609556], [3.363949, 7.136231, 13.655026], [10.085796, 8.428163, 12.767465], [10.081155, 5.843511, 11.869348], [3.364314, 7.143352, 10.933697], [7.84575, 4.552233, 10.019287], [10.07096, 5.849397, 9.138133], [3.364777, 7.155201, 8.209136], [7.846385, 4.543591, 7.262305], [10.102121, 5.831406, 6.496343], [3.366286, 4.545714, 5.227743]]}}, {"cell": "Σ3(111) tilt boundary with one Zn", "site": "in place of one W, 0.1 Å from site 1, with like sites only 2.49 Å apart, 11 neighbours at 2.46–2.96 Å and the next at 4.20", "energy_from_the_grain_eV": -0.769, "k_mesh": [5, 5, 2], "energy_eV": -991046.1014502558, "stress_GPa": [[3.7867, 0.0048, 0.0003], [0.0048, 3.7922, -0.0002], [0.0003, -0.0002, 1.7037]], "total_site_moment_bohr_magnetons": 0.0, "start_made_by": "relaxation in the learned potential PET-OMat", "start_angstrom": {"symbols": ["W", "Zn", "W", "W", "W", "W", "W", "W", "W", "W", "W", "W", "W", "W", "W", "W", "W", "W", "W", "W", "W", "W", "W", "W", "W", "W", "W", "W", "W", "W", "W", "W", "W", "W", "W", "W", "W", "W", "W", "W", "W", "W", "W", "W", "W", "W", "W", "W", "W", "W", "W", "W", "W", "W", "W", "W", "W", "W", "W", "W", "W", "W", "W", "W", "W", "W", "W", "W", "W", "W", "W", "W", "W", "W", "W", "W", "W", "W", "W", "W", "W", "W", "W", "W", "W", "W", "W", "W", "W", "W", "W", "W", "W", "W", "W", "W"], "cell": [[8.96272, 0.0, 0.0], [4.48136, 7.761943, 0.0], [-2.24068, 1.293657, 22.683283]], "positions": [[3.36693, 1.950623, 17.469397], [5.617061, 3.247988, 18.831335], [7.871652, 4.551719, 19.451815], [3.404857, 1.972944, 20.356393], [5.614953, 3.249207, 21.368821], [7.857289, 4.543202, 22.230222], [1.136974, 0.65994, 0.458655], [3.374663, 1.952101, 1.364153], [5.615174, 3.249078, 2.311798], [1.133252, 0.662089, 3.231343], [3.375025, 1.956084, 3.977771], [5.615209, 3.249059, 5.221991], [5.61486, 3.249261, 16.359952], [3.392665, 4.532245, 15.516403], [3.3814, 1.960207, 14.594148], [5.614678, 3.249366, 13.668597], [3.377354, 4.541086, 12.747636], [3.376809, 1.956955, 11.844347], [5.614944, 3.249212, 10.897117], [1.133848, 0.661745, 9.988073], [3.374662, 1.955845, 9.090748], [5.614672, 3.24937, 8.142184], [1.133386, 0.66201, 7.235867], [3.374023, 1.955813, 6.47358], [5.615547, 5.845343, 17.469397], [7.860894, 7.127141, 18.728472], [10.096653, 8.405534, 19.451815], [5.615182, 5.801337, 20.356393], [7.851645, 7.13248, 21.328566], [10.096847, 8.422231, 22.230222], [3.374978, 4.542457, 0.450113], [5.618135, 5.837908, 1.364153], [7.85636, 7.129759, 2.317909], [3.374774, 4.542574, 3.229863], [5.614866, 5.835603, 3.977771], [7.856462, 7.129699, 5.222345], [7.848678, 7.134194, 16.24415], [5.614654, 8.424008, 15.479137], [5.614483, 5.82802, 14.594148], [7.857939, 7.128847, 13.63933], [5.614984, 8.423818, 12.741305], [5.615004, 5.833622, 11.844347], [7.856063, 7.12993, 10.890833], [3.374958, 4.542468, 9.991073], [5.614891, 5.836036, 9.090748], [7.855697, 7.130141, 8.140024], [3.373818, 4.543126, 7.235812], [5.6146, 5.836605, 6.47358], [-1.099608, 1.951231, 17.470018], [1.133966, 3.253775, 18.728086], [3.359554, 4.551361, 19.450439], [-1.13703, 1.972838, 20.356526], [1.134181, 3.243853, 21.328543], [3.374024, 4.543006, 22.230292], [5.612969, 0.659923, 0.458854], [7.856078, 1.955293, 1.374683], [10.097482, 3.249109, 2.311894], [5.616202, 0.662166, 3.231394], [7.856542, 1.955024, 3.984821], [10.097726, 3.249046, 5.2219], [1.132622, 3.242437, 16.244055], [7.836504, 4.532537, 15.51509], [7.847983, 1.959965, 14.594335], [1.133444, 3.252271, 13.63941], [7.852558, 4.541152, 12.747399], [7.853404, 1.956837, 11.844709], [1.133794, 3.249669, 10.890892], [5.614851, 0.662488, 9.991054], [7.855127, 1.955841, 9.092585], [1.133623, 3.24963, 8.140236], [5.614164, 0.662073, 7.236183], [7.854801, 1.95603, 6.478296], [1.133956, 5.836312, 17.463496], [3.370502, 7.127571, 18.728086], [5.615385, 8.423585, 19.464973], [1.13445, 5.836026, 20.381779], [3.379204, 7.132345, 21.328543], [5.61554, 8.423496, 22.217791], [7.856346, 4.545566, 0.458854], [10.093969, 5.837875, 1.364055], [12.337662, 7.129215, 2.311894], [7.856021, 4.541645, 3.231394], [10.098096, 5.835492, 3.977667], [12.337839, 7.129035, 5.2219], [3.379651, 7.134404, 16.244055], [10.095691, 8.445565, 15.51509], [10.09634, 5.836506, 14.595442], [3.371545, 7.128775, 13.63941], [10.096258, 8.427355, 12.747399], [10.096506, 5.836409, 11.843245], [3.373972, 7.129773, 10.890892], [7.855066, 4.542654, 9.991054], [10.096306, 5.836525, 9.090833], [3.373922, 7.129941, 8.140236], [7.855081, 4.543456, 7.236183], [10.095571, 5.83695, 6.473434]]}, "relaxed_by_dft_angstrom": {"symbols": ["W", "Zn", "W", "W", "W", "W", "W", "W", "W", "W", "W", "W", "W", "W", "W", "W", "W", "W", "W", "W", "W", "W", "W", "W", "W", "W", "W", "W", "W", "W", "W", "W", "W", "W", "W", "W", "W", "W", "W", "W", "W", "W", "W", "W", "W", "W", "W", "W", "W", "W", "W", "W", "W", "W", "W", "W", "W", "W", "W", "W", "W", "W", "W", "W", "W", "W", "W", "W", "W", "W", "W", "W", "W", "W", "W", "W", "W", "W", "W", "W", "W", "W", "W", "W", "W", "W", "W", "W", "W", "W", "W", "W", "W", "W", "W", "W"], "cell": [[8.96272, 0.0, 0.0], [4.48136, 7.761943, 0.0], [-2.24068, 1.293657, 22.683283]], "positions": [[3.380384, 1.958938, 17.462526], [5.615211, 3.249057, 18.84764], [7.866545, 4.548634, 19.437263], [3.402359, 1.97121, 20.339061], [5.615379, 3.248961, 21.378577], [7.852775, 4.540791, 22.229307], [1.136887, 0.65999, 0.454524], [3.374732, 1.954332, 1.359381], [5.614113, 3.249691, 2.310811], [1.134159, 0.661565, 3.219057], [3.374665, 1.954417, 3.973291], [5.615492, 3.248895, 5.227115], [5.614833, 3.249276, 16.386448], [3.385364, 4.53646, 15.525982], [3.380677, 1.959259, 14.604384], [5.614863, 3.249258, 13.672178], [3.379918, 4.539605, 12.750464], [3.376942, 1.95703, 11.84922], [5.61441, 3.24952, 10.903361], [1.133661, 0.661853, 9.990057], [3.375022, 1.955858, 9.093785], [5.614715, 3.249344, 8.146857], [1.133733, 0.661812, 7.241641], [3.374725, 1.954864, 6.471412], [5.615074, 5.829535, 17.462526], [7.873854, 7.119658, 18.726965], [10.096772, 8.4115, 19.437263], [5.615434, 5.804367, 20.339061], [7.845476, 7.136042, 21.319724], [10.096679, 8.427346, 22.229307], [3.374809, 4.542555, 0.446877], [5.616237, 5.836733, 1.359381], [7.856051, 7.129937, 2.310288], [3.374818, 4.542549, 3.22619], [5.61613, 5.836747, 3.973291], [7.855723, 7.130126, 5.230066], [7.846169, 7.135642, 16.249328], [5.614738, 8.42396, 15.484151], [5.614942, 5.82912, 14.604384], [7.857993, 7.128815, 13.645393], [5.614838, 8.423902, 12.747264], [5.615005, 5.833469, 11.84922], [7.856326, 7.129778, 10.895938], [3.373877, 4.543092, 9.994264], [5.61506, 5.835718, 9.093785], [7.85551, 7.130249, 8.144031], [3.374704, 4.542615, 7.239124], [5.615773, 5.836472, 6.471412], [-1.112837, 1.958869, 17.462462], [1.133932, 3.269471, 18.726965], [3.364154, 4.548706, 19.437403], [-1.134236, 1.971224, 20.33915], [1.134035, 3.236753, 21.319566], [3.378076, 4.540668, 22.229298], [5.612604, 0.660078, 0.454653], [7.856234, 1.955203, 1.369803], [10.098131, 3.249588, 2.310285], [5.615443, 0.661677, 3.21946], [7.856322, 1.955152, 3.983677], [10.096493, 3.248622, 5.225653], [1.133678, 3.238355, 16.249329], [7.844403, 4.536477, 15.526101], [7.848969, 1.959397, 14.604622], [1.133485, 3.252222, 13.645271], [7.849841, 4.539553, 12.750334], [7.852875, 1.957142, 11.84973], [1.133925, 3.250366, 10.895899], [5.614844, 0.661442, 9.994732], [7.854888, 1.95598, 9.097605], [1.133835, 3.249218, 8.144534], [5.61488, 0.662134, 7.240034], [7.855255, 1.955768, 6.478733], [1.133911, 5.836337, 17.475232], [3.356892, 7.119752, 18.726965], [5.615397, 8.423579, 19.418632], [1.134016, 5.836276, 20.397399], [3.385279, 7.136022, 21.319566], [5.615493, 8.423523, 22.202402], [7.85603, 4.545806, 0.454653], [10.096017, 5.836692, 1.359504], [12.337572, 7.128413, 2.310285], [7.856065, 4.542547, 3.21946], [10.096186, 5.836595, 3.973122], [12.33759, 7.130315, 5.225653], [3.383714, 7.13553, 16.249329], [10.096229, 8.436754, 15.526101], [10.096056, 5.836669, 14.590439], [3.371607, 7.128764, 13.645271], [10.096284, 8.430506, 12.750334], [10.096098, 5.836645, 11.849699], [3.373435, 7.129311, 10.895899], [7.855969, 4.543183, 9.994732], [10.096277, 5.836542, 9.093833], [3.374384, 7.129963, 8.144534], [7.855387, 4.542806, 7.240034], [10.095621, 5.83692, 6.471304]]}}, {"cell": "Σ3(111) tilt boundary with one Zn", "site": "in place of one W, 0.1 Å from site 2, 13 neighbours at 2.70–3.20 Å and the next at 3.93", "energy_from_the_grain_eV": -0.47, "k_mesh": [5, 5, 2], "energy_eV": -991045.8157087638, "stress_GPa": [[3.3758, 0.0026, 0.0014], [0.0026, 3.3788, -0.0008], [0.0014, -0.0008, 0.6842]], "total_site_moment_bohr_magnetons": 0.0, "start_made_by": "relaxation in the learned potential PET-OMat", "start_angstrom": {"symbols": ["W", "W", "W", "W", "W", "W", "W", "W", "W", "Zn", "W", "W", "W", "W", "W", "W", "W", "W", "W", "W", "W", "W", "W", "W", "W", "W", "W", "W", "W", "W", "W", "W", "W", "W", "W", "W", "W", "W", "W", "W", "W", "W", "W", "W", "W", "W", "W", "W", "W", "W", "W", "W", "W", "W", "W", "W", "W", "W", "W", "W", "W", "W", "W", "W", "W", "W", "W", "W", "W", "W", "W", "W", "W", "W", "W", "W", "W", "W", "W", "W", "W", "W", "W", "W", "W", "W", "W", "W", "W", "W", "W", "W", "W", "W", "W", "W"], "cell": [[8.96272, 0.0, 0.0], [4.48136, 7.761943, 0.0], [-2.24068, 1.293657, 22.683283]], "positions": [[3.375008, 1.954709, 17.494585], [5.618873, 3.246942, 18.735198], [7.856201, 4.541944, 19.483256], [3.375153, 1.958473, 20.398949], [5.61057, 3.251738, 21.340486], [7.856457, 4.546003, 22.25798], [1.13486, 0.661161, 0.445866], [3.353939, 1.943204, 1.382629], [5.616306, 3.248425, 2.324687], [1.13596, 0.660526, 3.362775], [3.387221, 1.961932, 3.983415], [5.615032, 3.249161, 5.222594], [5.614118, 3.249688, 16.242308], [3.373747, 4.543168, 15.482846], [3.37406, 1.955376, 14.580411], [5.614655, 3.249379, 13.628428], [3.374029, 4.543005, 12.731206], [3.37407, 1.955481, 11.829259], [5.614724, 3.249339, 10.878963], [1.133286, 0.662069, 9.977112], [3.37367, 1.955609, 9.08018], [5.614557, 3.249436, 8.126373], [1.132539, 0.662499, 7.225601], [3.374038, 1.956577, 6.468483], [5.616048, 5.836305, 17.494585], [7.856378, 7.129748, 18.738156], [10.097393, 8.423802, 19.483256], [5.612861, 5.834297, 20.398949], [7.856274, 7.129807, 21.346593], [10.094005, 8.421551, 22.25798], [3.375195, 4.542331, 0.469636], [5.615478, 5.860304, 1.382629], [7.8628, 7.12604, 2.336675], [3.388433, 4.534688, 3.242515], [5.615899, 5.822116, 3.983415], [7.858484, 7.128532, 5.19961], [7.855044, 7.130518, 16.244578], [5.614405, 8.424151, 15.483366], [5.614997, 5.836792, 14.580411], [7.85537, 7.13033, 13.62904], [5.614833, 8.423905, 12.731522], [5.614911, 5.836731, 11.829259], [7.855421, 7.1303, 10.878154], [3.374186, 4.542914, 9.97658], [5.614599, 5.837012, 9.08018], [7.854841, 7.130635, 8.126685], [3.373406, 4.543364, 7.228797], [5.613945, 5.836211, 6.468483], [-1.106343, 1.955119, 17.495289], [1.131256, 3.246974, 18.735237], [3.37481, 4.542553, 19.474341], [-1.106184, 1.955029, 20.410288], [1.139162, 3.251749, 21.340544], [3.375256, 4.542295, 22.266748], [5.615986, 0.661409, 0.469527], [7.8778, 1.942752, 1.382693], [10.097197, 3.255358, 2.338362], [5.615623, 0.676847, 3.241879], [7.845536, 1.961378, 3.982943], [10.096768, 3.252175, 5.200696], [1.133377, 3.249697, 16.242285], [7.855091, 4.543168, 15.483343], [7.85542, 1.955672, 14.579751], [1.13326, 3.249475, 13.628392], [7.85559, 4.543044, 12.731286], [7.855672, 1.955527, 11.829237], [1.133374, 3.249334, 10.877978], [5.614678, 0.662241, 9.976656], [7.855416, 1.955674, 9.080134], [1.133002, 3.249195, 8.126797], [5.614041, 0.662626, 7.22867], [7.854112, 1.956428, 6.468096], [1.133925, 5.836329, 17.49453], [3.375037, 7.133318, 18.735237], [5.615049, 8.423779, 19.483319], [1.137382, 5.834333, 20.398972], [3.374856, 7.124084, 21.340544], [5.619003, 8.421496, 22.258041], [7.856568, 4.542211, 0.469527], [10.097424, 5.83588, 1.382966], [12.332107, 7.126337, 2.338362], [7.843017, 4.534806, 3.241879], [10.096803, 5.836239, 3.98278], [12.33465, 7.1283, 5.200696], [3.373741, 7.13012, 16.242285], [10.095778, 8.424153, 15.483343], [10.095816, 5.836808, 14.580453], [3.373875, 7.130333, 13.628392], [10.096135, 8.423783, 12.731286], [10.096199, 5.836586, 11.828945], [3.374053, 7.130304, 10.877978], [7.855194, 4.542927, 9.976656], [10.095845, 5.836791, 9.079679], [3.373989, 7.130696, 8.126797], [7.854541, 4.543285, 7.22867], [10.095125, 5.837207, 6.466063]]}, "relaxed_by_dft_angstrom": {"symbols": ["W", "W", "W", "W", "W", "W", "W", "W", "W", "Zn", "W", "W", "W", "W", "W", "W", "W", "W", "W", "W", "W", "W", "W", "W", "W", "W", "W", "W", "W", "W", "W", "W", "W", "W", "W", "W", "W", "W", "W", "W", "W", "W", "W", "W", "W", "W", "W", "W", "W", "W", "W", "W", "W", "W", "W", "W", "W", "W", "W", "W", "W", "W", "W", "W", "W", "W", "W", "W", "W", "W", "W", "W", "W", "W", "W", "W", "W", "W", "W", "W", "W", "W", "W", "W", "W", "W", "W", "W", "W", "W", "W", "W", "W", "W", "W", "W"], "cell": [[8.96272, 0.0, 0.0], [4.48136, 7.761943, 0.0], [-2.24068, 1.293657, 22.683283]], "positions": [[3.374424, 1.952795, 17.495489], [5.621809, 3.245248, 18.72954], [7.856483, 4.544535, 19.48875], [3.375085, 1.958845, 20.392637], [5.610113, 3.252, 21.342229], [7.85645, 4.544555, 22.249295], [1.134477, 0.661382, 0.443175], [3.348251, 1.939416, 1.382308], [5.615954, 3.248629, 2.317574], [1.134737, 0.661232, 3.307518], [3.399565, 1.969456, 3.98532], [5.615258, 3.24903, 5.211782], [5.611961, 3.250934, 16.240159], [3.374152, 4.542934, 15.481431], [3.373789, 1.955231, 14.582031], [5.614267, 3.249603, 13.625906], [3.373519, 4.543299, 12.73509], [3.373014, 1.954941, 11.829178], [5.614357, 3.24955, 10.884008], [1.133173, 0.662134, 9.970978], [3.376083, 1.957015, 9.086048], [5.614337, 3.249562, 8.119188], [1.132991, 0.66224, 7.236617], [3.371768, 1.953989, 6.474378], [5.617414, 5.837767, 17.495489], [7.856391, 7.12974, 18.73237], [10.095291, 8.422264, 19.48875], [5.612505, 5.83417, 20.392637], [7.856466, 7.129697, 21.347251], [10.095257, 8.422281, 22.249295], [3.374712, 4.54261, 0.473234], [5.615914, 5.867123, 1.382308], [7.862431, 7.126253, 2.346184], [3.381441, 4.538725, 3.222428], [5.615556, 5.807664, 3.98532], [7.848278, 7.134424, 5.210064], [7.855345, 7.130344, 16.240086], [5.613508, 8.42467, 15.483727], [5.614987, 5.837099, 14.582031], [7.855038, 7.130521, 13.629168], [5.614085, 8.424336, 12.735177], [5.61485, 5.837915, 11.829178], [7.855656, 7.130165, 10.883443], [3.375146, 4.54236, 9.977312], [5.614589, 5.83422, 9.086048], [7.856135, 7.129888, 8.130914], [3.372915, 4.543648, 7.23431], [5.615052, 5.839471, 6.474378], [-1.106907, 1.955445, 17.505224], [1.128121, 3.245054, 18.72957], [3.374932, 4.542483, 19.471527], [-1.106176, 1.955023, 20.398672], [1.140051, 3.252045, 21.342345], [3.375217, 4.542319, 22.264231], [5.615834, 0.660833, 0.473163], [7.883506, 1.939457, 1.382086], [10.097131, 3.255381, 2.345846], [5.615783, 0.668665, 3.222693], [7.832213, 1.969071, 3.984874], [10.096698, 3.240301, 5.209227], [1.136037, 3.25113, 16.240308], [7.855097, 4.541828, 15.482769], [7.855284, 1.955751, 14.58446], [1.133435, 3.249415, 13.627167], [7.855504, 4.542695, 12.735235], [7.856109, 1.955275, 11.829281], [1.13331, 3.250033, 10.883871], [5.614644, 0.663601, 9.97706], [7.853187, 1.956961, 9.086446], [1.133441, 3.250504, 8.130449], [5.61488, 0.66101, 7.235332], [7.857549, 1.954443, 6.473596], [1.131562, 5.837693, 17.495343], [3.375132, 7.136993, 18.72957], [5.617634, 8.422287, 19.489263], [1.137851, 5.834062, 20.392673], [3.375044, 7.123166, 21.342345], [5.617719, 8.422238, 22.24952], [7.856991, 4.54263, 0.473163], [10.097202, 5.836007, 1.368395], [12.332055, 7.126382, 2.345846], [7.850182, 4.538758, 3.222693], [10.097498, 5.835837, 3.995782], [12.344898, 7.134297, 5.209227], [3.373829, 7.127099, 16.240308], [10.096942, 8.424817, 15.482769], [10.095328, 5.83709, 14.581677], [3.374013, 7.13021, 13.627167], [10.096395, 8.424031, 12.735235], [10.095689, 5.836881, 11.829093], [3.373416, 7.13001, 10.883871], [7.853998, 4.542277, 9.97706], [10.096078, 5.836656, 9.090383], [3.373073, 7.129661, 8.130449], [7.85636, 4.543367, 7.235332], [10.095544, 5.836965, 6.478889]]}}, {"cell": "clean Σ5(310) tilt boundary", "k_mesh": [4, 3, 2], "energy_eV": -1122879.6833611936, "stress_GPa": [[5.3505, -0.0, -0.0], [-0.0, 3.3657, -0.0], [-0.0, -0.0, 0.2856]], "total_site_moment_bohr_magnetons": 0.0, "start_made_by": "relaxation in the learned potential PET-OMat", "start_angstrom": {"symbols": ["W", "W", "W", "W", "W", "W", "W", "W", "W", "W", "W", "W", "W", "W", "W", "W", "W", "W", "W", "W", "W", "W", "W", "W", "W", "W", "W", "W", "W", "W", "W", "W", "W", "W", "W", "W", "W", "W", "W", "W", "W", "W", "W", "W", "W", "W", "W", "W", "W", "W", "W", "W", "W", "W", "W", "W", "W", "W", "W", "W", "W", "W", "W", "W", "W", "W", "W", "W", "W", "W", "W", "W", "W", "W", "W", "W", "W", "W", "W", "W", "W", "W", "W", "W", "W", "W", "W", "W", "W", "W", "W", "W", "W", "W", "W", "W", "W", "W", "W", "W", "W", "W", "W", "W", "W", "W", "W", "W"], "cell": [[9.5064, 0.0, 0.0], [0.0, 10.020625, -0.0], [0.0, 0.0, 18.675206]], "positions": [[2.373036, 4.049415, 14.532093], [3.667235, 2.016267, 15.774028], [3.725442, 5.015273, 16.673245], [2.123932, 3.023642, 17.701114], [0.545757, 0.999343, 0.038928], [3.714557, 4.023416, 1.012449], [2.123932, 1.999118, 2.02547], [2.141042, 5.017799, 3.053339], [3.667235, 3.006492, 3.952556], [1.078836, 2.016267, 13.290159], [2.605029, 0.00496, 12.390942], [2.622139, 3.023642, 11.363073], [1.031514, 0.999343, 10.350052], [8.953514, 9.033728, 9.376531], [2.622139, 1.999118, 8.363511], [1.020629, 0.007487, 7.335642], [1.078836, 3.006492, 6.436425], [2.373036, 0.973344, 5.19449], [3.957436, 9.059728, 14.532093], [5.251635, 7.02658, 15.774028], [5.309842, 0.00496, 16.673245], [3.708332, 8.033954, 17.701114], [2.130157, 6.009656, 0.038928], [5.298957, 9.033728, 1.012449], [3.708332, 7.00943, 2.02547], [3.725442, 0.007487, 3.053339], [5.251635, 8.016805, 3.952556], [2.663236, 7.02658, 13.290159], [4.189429, 5.015273, 12.390942], [4.206539, 8.033954, 11.363073], [2.615914, 6.009656, 10.350052], [1.031514, 4.023416, 9.376531], [4.206539, 7.00943, 8.363511], [2.605029, 5.017799, 7.335642], [2.663236, 8.016805, 6.436425], [3.957436, 5.983657, 5.19449], [5.541836, 4.049415, 14.532093], [6.836035, 2.016267, 15.774028], [6.894242, 5.015273, 16.673245], [5.292732, 3.023642, 17.701114], [3.714557, 0.999343, 0.038928], [6.883357, 4.023416, 1.012449], [5.292732, 1.999118, 2.02547], [5.309842, 5.017799, 3.053339], [6.836035, 3.006492, 3.952556], [4.247636, 2.016267, 13.290159], [5.773829, 0.00496, 12.390942], [5.790939, 3.023642, 11.363073], [4.200314, 0.999343, 10.350052], [2.615914, 9.033728, 9.376531], [5.790939, 1.999118, 8.363511], [4.189429, 0.007487, 7.335642], [4.247636, 3.006492, 6.436425], [5.541836, 0.973344, 5.19449], [7.126236, 9.059728, 14.532093], [8.420435, 7.02658, 15.774028], [8.478642, 0.00496, 16.673245], [6.877132, 8.033954, 17.701114], [5.298957, 6.009656, 0.038928], [8.467757, 9.033728, 1.012449], [6.877132, 7.00943, 2.02547], [6.894242, 0.007487, 3.053339], [8.420435, 8.016805, 3.952556], [5.832036, 7.02658, 13.290159], [7.358229, 5.015273, 12.390942], [7.375339, 8.033954, 11.363073], [5.784714, 6.009656, 10.350052], [4.200314, 4.023416, 9.376531], [7.375339, 7.00943, 8.363511], [5.773829, 5.017799, 7.335642], [5.832036, 8.016805, 6.436425], [7.126236, 5.983657, 5.19449], [8.710636, 4.049415, 14.532093], [0.498435, 2.016267, 15.774028], [0.556642, 5.015273, 16.673245], [8.461532, 3.023642, 17.701114], [6.883357, 0.999343, 0.038928], [0.545757, 4.023416, 1.012449], [8.461532, 1.999118, 2.02547], [8.478642, 5.017799, 3.053339], [0.498435, 3.006492, 3.952556], [7.416436, 2.016267, 13.290159], [8.942629, 0.00496, 12.390942], [8.959739, 3.023642, 11.363073], [7.369114, 0.999343, 10.350052], [5.784714, 9.033728, 9.376531], [8.959739, 1.999118, 8.363511], [7.358229, 0.007487, 7.335642], [7.416436, 3.006492, 6.436425], [8.710636, 0.973344, 5.19449], [0.788636, 9.059728, 14.532093], [2.082835, 7.02658, 15.774028], [2.141042, 0.00496, 16.673245], [0.539532, 8.033954, 17.701114], [8.467757, 6.009656, 0.038928], [2.130157, 9.033728, 1.012449], [0.539532, 7.00943, 2.02547], [0.556642, 0.007487, 3.053339], [2.082835, 8.016805, 3.952556], [9.000836, 7.02658, 13.290159], [1.020629, 5.015273, 12.390942], [1.037739, 8.033954, 11.363073], [8.953514, 6.009656, 10.350052], [7.369114, 4.023416, 9.376531], [1.037739, 7.00943, 8.363511], [8.942629, 5.017799, 7.335642], [9.000836, 8.016805, 6.436425], [0.788636, 5.983657, 5.19449]]}, "relaxed_by_dft_angstrom": {"symbols": ["W", "W", "W", "W", "W", "W", "W", "W", "W", "W", "W", "W", "W", "W", "W", "W", "W", "W", "W", "W", "W", "W", "W", "W", "W", "W", "W", "W", "W", "W", "W", "W", "W", "W", "W", "W", "W", "W", "W", "W", "W", "W", "W", "W", "W", "W", "W", "W", "W", "W", "W", "W", "W", "W", "W", "W", "W", "W", "W", "W", "W", "W", "W", "W", "W", "W", "W", "W", "W", "W", "W", "W", "W", "W", "W", "W", "W", "W", "W", "W", "W", "W", "W", "W", "W", "W", "W", "W", "W", "W", "W", "W", "W", "W", "W", "W", "W", "W", "W", "W", "W", "W", "W", "W", "W", "W", "W", "W"], "cell": [[9.5064, 0.0, 0.0], [0.0, 10.020625, 0.0], [0.0, 0.0, 18.675206]], "positions": [[2.373036, 4.037517, 14.532093], [3.594431, 2.003115, 15.765223], [3.662428, 5.007804, 16.67887], [2.076861, 3.022158, 17.704202], [0.490946, 1.002311, 0.036377], [3.659746, 4.020448, 1.015001], [2.076861, 2.000601, 2.022382], [2.078028, 5.025268, 3.047714], [3.594431, 3.019645, 3.961361], [1.15164, 2.003115, 13.298964], [2.668043, -0.002508, 12.385317], [2.66921, 3.022158, 11.359985], [1.086325, 1.002311, 10.352604], [9.008325, 9.030761, 9.37398], [2.66921, 2.000601, 8.366599], [1.083643, 0.014955, 7.341267], [1.15164, 3.019645, 6.42762], [2.373036, 0.985242, 5.19449], [3.957436, 9.047829, 14.532093], [5.178831, 7.013427, 15.765223], [5.246828, -0.002508, 16.67887], [3.661261, 8.032471, 17.704202], [2.075346, 6.012623, 0.036377], [5.244146, 9.030761, 1.015001], [3.661261, 7.010914, 2.022382], [3.662428, 0.014955, 3.047714], [5.178831, 8.029957, 3.961361], [2.73604, 7.013427, 13.298964], [4.252443, 5.007804, 12.385317], [4.25361, 8.032471, 11.359985], [2.670725, 6.012623, 10.352604], [1.086325, 4.020448, 9.37398], [4.25361, 7.010914, 8.366599], [2.668043, 5.025268, 7.341267], [2.73604, 8.029957, 6.42762], [3.957436, 5.995555, 5.19449], [5.541836, 4.037517, 14.532093], [6.763231, 2.003115, 15.765223], [6.831228, 5.007804, 16.67887], [5.245661, 3.022158, 17.704202], [3.659746, 1.002311, 0.036377], [6.828546, 4.020448, 1.015001], [5.245661, 2.000601, 2.022382], [5.246828, 5.025268, 3.047714], [6.763231, 3.019645, 3.961361], [4.32044, 2.003115, 13.298964], [5.836843, -0.002508, 12.385317], [5.83801, 3.022158, 11.359985], [4.255125, 1.002311, 10.352604], [2.670725, 9.030761, 9.37398], [5.83801, 2.000601, 8.366599], [4.252443, 0.014955, 7.341267], [4.32044, 3.019645, 6.42762], [5.541836, 0.985242, 5.19449], [7.126236, 9.047829, 14.532093], [8.347631, 7.013427, 15.765223], [8.415628, -0.002508, 16.67887], [6.830061, 8.032471, 17.704202], [5.244146, 6.012623, 0.036377], [8.412946, 9.030761, 1.015001], [6.830061, 7.010914, 2.022382], [6.831228, 0.014955, 3.047714], [8.347631, 8.029957, 3.961361], [5.90484, 7.013427, 13.298964], [7.421243, 5.007804, 12.385317], [7.42241, 8.032471, 11.359985], [5.839525, 6.012623, 10.352604], [4.255125, 4.020448, 9.37398], [7.42241, 7.010914, 8.366599], [5.836843, 5.025268, 7.341267], [5.90484, 8.029957, 6.42762], [7.126236, 5.995555, 5.19449], [8.710636, 4.037517, 14.532093], [0.425631, 2.003115, 15.765223], [0.493628, 5.007804, 16.67887], [8.414461, 3.022158, 17.704202], [6.828546, 1.002311, 0.036377], [0.490946, 4.020448, 1.015001], [8.414461, 2.000601, 2.022382], [8.415628, 5.025268, 3.047714], [0.425631, 3.019645, 3.961361], [7.48924, 2.003115, 13.298964], [9.005643, -0.002508, 12.385317], [9.00681, 3.022158, 11.359985], [7.423925, 1.002311, 10.352604], [5.839525, 9.030761, 9.37398], [9.00681, 2.000601, 8.366599], [7.421243, 0.014955, 7.341267], [7.48924, 3.019645, 6.42762], [8.710636, 0.985242, 5.19449], [0.788636, 9.047829, 14.532093], [2.010031, 7.013427, 15.765223], [2.078028, -0.002508, 16.67887], [0.492461, 8.032471, 17.704202], [8.412946, 6.012623, 0.036377], [2.075346, 9.030761, 1.015001], [0.492461, 7.010914, 2.022382], [0.493628, 0.014955, 3.047714], [2.010031, 8.029957, 3.961361], [9.07364, 7.013427, 13.298964], [1.083643, 5.007804, 12.385317], [1.08481, 8.032471, 11.359985], [9.008325, 6.012623, 10.352604], [7.423925, 4.020448, 9.37398], [1.08481, 7.010914, 8.366599], [9.005643, 5.025268, 7.341267], [9.07364, 8.029957, 6.42762], [0.788636, 5.995555, 5.19449]]}}, {"cell": "Σ5(310) tilt boundary with one Zn", "site": "in place of one W, 0.2 Å from site 1, with like sites only 2.57 Å apart, 10 neighbours at 2.58–3.01 Å and the next at 3.31", "energy_from_the_grain_eV": -0.564, "k_mesh": [4, 3, 2], "energy_eV": -1115807.5602097246, "stress_GPa": [[5.5917, -0.02, -0.3264], [-0.02, 3.7094, -0.1559], [-0.3264, -0.1559, 0.7992]], "total_site_moment_bohr_magnetons": 0.0, "start_made_by": "relaxation in the learned potential PET-OMat", "start_angstrom": {"symbols": ["W", "W", "W", "W", "W", "W", "W", "W", "W", "W", "W", "W", "W", "W", "W", "W", "W", "W", "W", "W", "W", "W", "W", "W", "W", "W", "W", "W", "W", "W", "W", "W", "W", "W", "W", "W", "W", "W", "W", "W", "W", "W", "W", "W", "W", "W", "W", "W", "W", "W", "W", "W", "W", "W", "W", "W", "W", "W", "W", "W", "W", "W", "W", "W", "W", "W", "W", "W", "W", "W", "W", "W", "W", "W", "W", "W", "W", "W", "W", "W", "W", "W", "W", "W", "W", "W", "W", "W", "W", "W", "W", "Zn", "W", "W", "W", "W", "W", "W", "W", "W", "W", "W", "W", "W", "W", "W", "W", "W"], "cell": [[9.5064, 0.0, 0.0], [0.0, 10.020625, 0.0], [0.0, 0.0, 18.675206]], "positions": [[2.369198, 3.988213, 14.556037], [3.617477, 1.996472, 15.777242], [3.693831, 4.997813, 16.668974], [2.094309, 3.029133, 17.699468], [0.509737, 1.017159, 0.03676], [3.677988, 4.030925, 1.01372], [2.091166, 2.012622, 2.024334], [2.090537, 5.03848, 3.031448], [3.604362, 3.030046, 3.964159], [1.128759, 1.99041, 13.298954], [2.647492, -0.005834, 12.395896], [2.651843, 3.018781, 11.365678], [1.070481, 0.992898, 10.359307], [8.993415, 9.025432, 9.381441], [2.655542, 1.996244, 8.374282], [1.074129, 0.011512, 7.345842], [1.139243, 3.018528, 6.435224], [2.376073, 0.992741, 5.201387], [3.945751, 9.061122, 14.538353], [5.195675, 7.028266, 15.793642], [5.267169, 0.003853, 16.691141], [3.713786, 8.059325, 17.754936], [2.098904, 6.042202, -0.009861], [5.267169, 9.041706, 1.026273], [3.677315, 7.015819, 2.032659], [3.6743, 0.024163, 3.053435], [5.19088, 8.035834, 3.964054], [2.675862, 6.988448, 13.322807], [4.218909, 5.01347, 12.406696], [4.215904, 8.01808, 11.39461], [2.650813, 6.007348, 10.366147], [1.070193, 4.016321, 9.382211], [4.238317, 7.009691, 8.379618], [2.656772, 5.023171, 7.347768], [2.7266, 8.027965, 6.435295], [3.96038, 5.998702, 5.201793], [5.540071, 4.042507, 14.538204], [6.780603, 2.008658, 15.772322], [6.852637, 5.020746, 16.672511], [5.268288, 3.032729, 17.707485], [3.675031, 1.02049, 0.043068], [6.849678, 4.031183, 1.010897], [5.260806, 2.010409, 2.026099], [5.259171, 5.033286, 3.050376], [6.776878, 3.030693, 3.961799], [4.300477, 1.996655, 13.306302], [5.817464, -0.007472, 12.392905], [5.818034, 3.01933, 11.367735], [4.238095, 0.993265, 10.361856], [2.65518, 9.023206, 9.386332], [5.82347, 1.99802, 8.374235], [4.24224, 0.012743, 7.34743], [4.307612, 3.020339, 6.436005], [5.545188, 0.994669, 5.201022], [7.117172, 9.053835, 14.535431], [8.378503, 7.027559, 15.77087], [8.43338, 0.003353, 16.682523], [6.859698, 8.039185, 17.70941], [5.264831, 6.018696, 0.040192], [8.430238, 9.04138, 1.020126], [6.848859, 7.018117, 2.020916], [6.845557, 0.024758, 3.060166], [8.361531, 8.034835, 3.961515], [5.880606, 7.010048, 13.312844], [7.395544, 5.003878, 12.39269], [7.396369, 8.029275, 11.363043], [5.816852, 6.009999, 10.364549], [4.237751, 4.01782, 9.38464], [7.406889, 7.008427, 8.372602], [5.825196, 5.024593, 7.348121], [5.89366, 8.028929, 6.435298], [7.12916, 5.999168, 5.197743], [8.712884, 4.041274, 14.537051], [0.43934, 1.993712, 15.766812], [0.528718, 5.024054, 16.653231], [8.439143, 3.040071, 17.697834], [6.848101, 1.007823, 0.040833], [0.511348, 4.033586, 1.008219], [8.431093, 2.011125, 2.022025], [8.430939, 5.033873, 3.046468], [0.438526, 3.029095, 3.961918], [7.47152, 1.999415, 13.301114], [8.989245, -0.012155, 12.394184], [8.987468, 3.015239, 11.363474], [7.406163, 0.997756, 10.356694], [5.820895, 9.026584, 9.382112], [8.99269, 1.996968, 8.372192], [7.410991, 0.011933, 7.346596], [7.476009, 3.019368, 6.434649], [8.713797, 0.992755, 5.198248], [0.794663, 9.045414, 14.517208], [2.125004, 7.083791, 15.842237], [2.099446, -0.026327, 16.671904], [0.509507, 8.050343, 17.71097], [8.439598, 6.021299, 0.029553], [2.091357, 9.041713, 1.021027], [0.509777, 7.019228, 2.022731], [0.507151, 0.024254, 3.04996], [2.020211, 8.034084, 3.964067], [9.028415, 7.010585, 13.289166], [1.059986, 4.999494, 12.401411], [1.06971, 8.016905, 11.374574], [8.989101, 6.006947, 10.356478], [7.406146, 4.017839, 9.380958], [1.07102, 7.006963, 8.373995], [8.994125, 5.023211, 7.345704], [9.064228, 8.027385, 6.432722], [0.792594, 5.994485, 5.1987]]}, "relaxed_by_dft_angstrom": {"symbols": ["W", "W", "W", "W", "W", "W", "W", "W", "W", "W", "W", "W", "W", "W", "W", "W", "W", "W", "W", "W", "W", "W", "W", "W", "W", "W", "W", "W", "W", "W", "W", "W", "W", "W", "W", "W", "W", "W", "W", "W", "W", "W", "W", "W", "W", "W", "W", "W", "W", "W", "W", "W", "W", "W", "W", "W", "W", "W", "W", "W", "W", "W", "W", "W", "W", "W", "W", "W", "W", "W", "W", "W", "W", "W", "W", "W", "W", "W", "W", "W", "W", "W", "W", "W", "W", "W", "W", "W", "W", "W", "W", "Zn", "W", "W", "W", "W", "W", "W", "W", "W", "W", "W", "W", "W", "W", "W", "W", "W"], "cell": [[9.5064, 0.0, 0.0], [0.0, 10.020625, 0.0], [0.0, 0.0, 18.675206]], "positions": [[2.363843, 4.014048, 14.558539], [3.6063, 2.0029, 15.773534], [3.682551, 5.006128, 16.68154], [2.0838, 3.024877, 17.693948], [0.502056, 1.013532, 0.034539], [3.667828, 4.03077, 1.013835], [2.081618, 2.011203, 2.022716], [2.083638, 5.038769, 3.026006], [3.591247, 3.028768, 3.965731], [1.140892, 2.000125, 13.299726], [2.651003, -0.003882, 12.392387], [2.661193, 3.019006, 11.368778], [1.076358, 0.995802, 10.357944], [9.000583, 9.026697, 9.382514], [2.662686, 1.996576, 8.374841], [1.07895, 0.013319, 7.346749], [1.145386, 3.018626, 6.435898], [2.371376, 0.990004, 5.200477], [3.949268, 9.071668, 14.527865], [5.171355, 7.031722, 15.790568], [5.260965, 0.004318, 16.69109], [3.70526, 8.06448, 17.760111], [2.087273, 6.038488, -0.010929], [5.259023, 9.041193, 1.03033], [3.668789, 7.013201, 2.034194], [3.668482, 0.025115, 3.05202], [5.178668, 8.034065, 3.967494], [2.68261, 6.984271, 13.32322], [4.225816, 5.012193, 12.416315], [4.224344, 8.018606, 11.396701], [2.658862, 6.005741, 10.365333], [1.079095, 4.016823, 9.38164], [4.247098, 7.011392, 8.381539], [2.661839, 5.023298, 7.347721], [2.732572, 8.028006, 6.436202], [3.958727, 5.996303, 5.198789], [5.535736, 4.025381, 14.539741], [6.773152, 2.00317, 15.77244], [6.841891, 5.023273, 16.669545], [5.260032, 3.031292, 17.705471], [3.667763, 1.019919, 0.039153], [6.841563, 4.029937, 1.009372], [5.252638, 2.009542, 2.027185], [5.25338, 5.029977, 3.051634], [6.771285, 3.028257, 3.958391], [4.312693, 1.997964, 13.307435], [5.826497, -0.008849, 12.392048], [5.827299, 3.020298, 11.370015], [4.244793, 0.994016, 10.360655], [2.66152, 9.025379, 9.385684], [5.830806, 1.998828, 8.373395], [4.248715, 0.014056, 7.345706], [4.31196, 3.022219, 6.435763], [5.541379, 1.000141, 5.201352], [7.119638, 9.063137, 14.532993], [8.36161, 7.023016, 15.773336], [8.428069, -0.000315, 16.685523], [6.850739, 8.038733, 17.70653], [5.25878, 6.016714, 0.042859], [8.421252, 9.040327, 1.022414], [6.840244, 7.016926, 2.023177], [6.84182, 0.023388, 3.061528], [8.35695, 8.030727, 3.963351], [5.903652, 7.006463, 13.317282], [7.403839, 5.000082, 12.393899], [7.403808, 8.028749, 11.367797], [5.824765, 6.011215, 10.365805], [4.245942, 4.020451, 9.386544], [7.414573, 7.009939, 8.371264], [5.828685, 5.025259, 7.347938], [5.903155, 8.028914, 6.434257], [7.125876, 5.995251, 5.195956], [8.713942, 4.035861, 14.537873], [0.434898, 1.989469, 15.768481], [0.524542, 5.031162, 16.650297], [8.430365, 3.037583, 17.69541], [6.841519, 1.007001, 0.041502], [0.503853, 4.034336, 1.006504], [8.424102, 2.009501, 2.021994], [8.42369, 5.031398, 3.045178], [0.431181, 3.027555, 3.96411], [7.484629, 1.998638, 13.303137], [9.000534, -0.008597, 12.398856], [8.996779, 3.018191, 11.365786], [7.41276, 0.997802, 10.35549], [5.830722, 9.028439, 9.380568], [8.999323, 1.997788, 8.372594], [7.417758, 0.015252, 7.346572], [7.480505, 3.021148, 6.433653], [8.708568, 0.991724, 5.194823], [0.802004, 9.028586, 14.504965], [2.15915, 7.089584, 15.848432], [2.095953, -0.0311, 16.668532], [0.501568, 8.044568, 17.703744], [8.42728, 6.018846, 0.028355], [2.08189, 9.042497, 1.021781], [0.502276, 7.016754, 2.024313], [0.501624, 0.022932, 3.048857], [2.015159, 8.033331, 3.967914], [9.040039, 7.009639, 13.298004], [1.060344, 4.999063, 12.396826], [1.07656, 8.020071, 11.373064], [8.99527, 6.006806, 10.356327], [7.414015, 4.020249, 9.380997], [1.078501, 7.006088, 8.373499], [8.998957, 5.025046, 7.344452], [9.074021, 8.02978, 6.430809], [0.791775, 5.993545, 5.196973]]}}, {"cell": "Σ5(310) tilt boundary with one Zn", "site": "in place of one W, 0.1 Å from site 3, 13 neighbours at 2.70–3.20 Å and the next at 4.12", "energy_from_the_grain_eV": -0.185, "k_mesh": [4, 3, 2], "energy_eV": -1115807.1844542464, "stress_GPa": [[5.6324, -0.1024, -0.0915], [-0.1024, 3.7094, 0.0872], [-0.0915, 0.0872, 0.5209]], "total_site_moment_bohr_magnetons": 0.0, "start_made_by": "relaxation in the learned potential PET-OMat", "start_angstrom": {"symbols": ["W", "W", "W", "W", "W", "W", "W", "W", "W", "W", "W", "W", "W", "W", "W", "W", "W", "W", "W", "W", "W", "W", "W", "W", "W", "W", "W", "W", "W", "W", "W", "W", "W", "W", "W", "W", "W", "W", "W", "W", "W", "W", "W", "W", "W", "W", "W", "W", "W", "W", "W", "W", "W", "W", "W", "W", "W", "W", "W", "W", "W", "Zn", "W", "W", "W", "W", "W", "W", "W", "W", "W", "W", "W", "W", "W", "W", "W", "W", "W", "W", "W", "W", "W", "W", "W", "W", "W", "W", "W", "W", "W", "W", "W", "W", "W", "W", "W", "W", "W", "W", "W", "W", "W", "W", "W", "W", "W", "W"], "cell": [[9.5064, 0.0, 0.0], [0.0, 10.020625, 0.0], [0.0, 0.0, 18.675206]], "positions": [[2.373523, 4.042493, 14.539207], [3.593513, 2.009195, 15.769583], [3.660536, 5.014535, 16.686638], [2.07547, 3.02696, 17.712311], [0.488, 1.007381, 0.03989], [3.655683, 4.026255, 1.021844], [2.075437, 2.00529, 2.025674], [2.077421, 5.030264, 3.053722], [3.592297, 3.012948, 3.961706], [1.155072, 2.004357, 13.303873], [2.671375, -0.001307, 12.390629], [2.674075, 3.022238, 11.3645], [1.090728, 1.002405, 10.357066], [9.013496, 9.029725, 9.376703], [2.676038, 2.001233, 8.370588], [1.089458, 0.016153, 7.346445], [1.165005, 3.023916, 6.425906], [2.376953, 0.980595, 5.200772], [3.958438, 9.049135, 14.540434], [5.179134, 7.01984, 15.77412], [5.245206, 0.003829, 16.682369], [3.660624, 8.038777, 17.716772], [2.072272, 6.024567, 0.045336], [5.231228, 9.029208, 1.014864], [3.65448, 7.014206, 2.032761], [3.673352, 0.018132, 3.044757], [5.144424, 8.035107, 3.969103], [2.738505, 7.013149, 13.304675], [4.256074, 5.008261, 12.389409], [4.258516, 8.032093, 11.365527], [2.676513, 6.011932, 10.356957], [1.092794, 4.01971, 9.376996], [4.258368, 7.009713, 8.370653], [2.676596, 5.024928, 7.348158], [2.742849, 8.030486, 6.428447], [3.96066, 5.99712, 5.200502], [5.543194, 4.040643, 14.538119], [6.764328, 2.005876, 15.778277], [6.829751, 5.012899, 16.68466], [5.243806, 3.029137, 17.705814], [3.656889, 1.006687, 0.039781], [6.824596, 4.033608, 1.022598], [5.232776, 2.017048, 2.015812], [5.25128, 5.021224, 3.064167], [6.765367, 2.9791, 3.950796], [4.323842, 2.003563, 13.304387], [5.840578, -0.001666, 12.389509], [5.843304, 3.021664, 11.364663], [4.260727, 1.000905, 10.35746], [2.673976, 9.028055, 9.382129], [5.846873, 1.997496, 8.369193], [4.25736, 0.015008, 7.350232], [4.339614, 3.000563, 6.41912], [5.523053, 0.939883, 5.242201], [7.127122, 9.051427, 14.538811], [8.347002, 7.020026, 15.773845], [8.413195, 0.003606, 16.681857], [6.827587, 8.038828, 17.712166], [5.242612, 6.012649, 0.045159], [8.416056, 9.02845, 1.012675], [6.817997, 7.036659, 2.035893], [6.84886, 0.08978, 3.063899], [8.306587, 8.047129, 3.985125], [5.907639, 7.013781, 13.305656], [7.424042, 5.00934, 12.389593], [7.426893, 8.032267, 11.365298], [5.845022, 6.011358, 10.356913], [4.262345, 4.018207, 9.375803], [7.43003, 7.009443, 8.369886], [5.844042, 5.021794, 7.34407], [5.916877, 8.023325, 6.423339], [7.129539, 5.993698, 5.191405], [8.711317, 4.04302, 14.537989], [0.424405, 2.009987, 15.769347], [0.492351, 5.014856, 16.687743], [8.412754, 3.030133, 17.703412], [6.826341, 0.9988, 0.066317], [0.486656, 4.026081, 1.022322], [8.428114, 2.028812, 2.007186], [8.413057, 5.035567, 3.062995], [0.423202, 3.01746, 3.959484], [7.492314, 2.004276, 13.306123], [9.00846, -0.000842, 12.389861], [9.011012, 3.022218, 11.365003], [7.429392, 1.001411, 10.354383], [5.845047, 9.027077, 9.376567], [9.012833, 2.002184, 8.368486], [7.428282, 0.010318, 7.337506], [7.498573, 3.022639, 6.429799], [8.750959, 1.012366, 5.240932], [0.788589, 9.051105, 14.540187], [2.009423, 7.018842, 15.768433], [2.076065, 0.00136, 16.68819], [0.489843, 8.037857, 17.714866], [8.408984, 6.014794, 0.045187], [2.068023, 9.036156, 1.023026], [0.47737, 7.017337, 2.039831], [0.462471, 0.018844, 3.051549], [1.995984, 8.042025, 3.964649], [9.076193, 7.014268, 13.305829], [1.086549, 5.009275, 12.389383], [1.08855, 8.03271, 11.364983], [9.013648, 6.01197, 10.357446], [7.429781, 4.018916, 9.378102], [1.091434, 7.010614, 8.368435], [9.013173, 5.024804, 7.346999], [9.082092, 8.024698, 6.419521], [0.791771, 5.992244, 5.196729]]}, "relaxed_by_dft_angstrom": {"symbols": ["W", "W", "W", "W", "W", "W", "W", "W", "W", "W", "W", "W", "W", "W", "W", "W", "W", "W", "W", "W", "W", "W", "W", "W", "W", "W", "W", "W", "W", "W", "W", "W", "W", "W", "W", "W", "W", "W", "W", "W", "W", "W", "W", "W", "W", "W", "W", "W", "W", "W", "W", "W", "W", "W", "W", "W", "W", "W", "W", "W", "W", "Zn", "W", "W", "W", "W", "W", "W", "W", "W", "W", "W", "W", "W", "W", "W", "W", "W", "W", "W", "W", "W", "W", "W", "W", "W", "W", "W", "W", "W", "W", "W", "W", "W", "W", "W", "W", "W", "W", "W", "W", "W", "W", "W", "W", "W", "W", "W"], "cell": [[9.5064, 0.0, 0.0], [0.0, 10.020625, 0.0], [0.0, 0.0, 18.675206]], "positions": [[2.371228, 4.045585, 14.538893], [3.592856, 2.009564, 15.770268], [3.660137, 5.01471, 16.685642], [2.073353, 3.031936, 17.711167], [0.488156, 1.011213, 0.038995], [3.6527, 4.033736, 1.020403], [2.072947, 2.005712, 2.026196], [2.076106, 5.031389, 3.056385], [3.58776, 3.013252, 3.96692], [1.158347, 2.003925, 13.304864], [2.672613, -0.00249, 12.390205], [2.67528, 3.021229, 11.365129], [1.091591, 1.003071, 10.356935], [9.013836, 9.031449, 9.3749], [2.67985, 2.002842, 8.368972], [1.086774, 0.016951, 7.349022], [1.174796, 3.018913, 6.42398], [2.381084, 0.974416, 5.199452], [3.956242, 9.044436, 14.538314], [5.177589, 7.017215, 15.776219], [5.243284, 0.00642, 16.679519], [3.651672, 8.03821, 17.708052], [2.072404, 6.026937, 0.0448], [5.221264, 9.029917, 1.004397], [3.656175, 7.017003, 2.039711], [3.683599, 0.022933, 3.046191], [5.157573, 8.045064, 3.97562], [2.740898, 7.011664, 13.306322], [4.258262, 5.005299, 12.389534], [4.25867, 8.030615, 11.36511], [2.675706, 6.010654, 10.357095], [1.094579, 4.019381, 9.37555], [4.256481, 7.005234, 8.373414], [2.680373, 5.021679, 7.341197], [2.734743, 8.028321, 6.431617], [3.960537, 6.00661, 5.206947], [5.542074, 4.038295, 14.539108], [6.763404, 2.003271, 15.782298], [6.828459, 5.013523, 16.685663], [5.24399, 3.029235, 17.706479], [3.652776, 1.011185, 0.037747], [6.82352, 4.039638, 1.025306], [5.224105, 2.024293, 2.016124], [5.253817, 5.020476, 3.070098], [6.771274, 2.969436, 3.950369], [4.326014, 2.002692, 13.306195], [5.842098, -0.004106, 12.388589], [5.84501, 3.019461, 11.365502], [4.261151, 0.999532, 10.357291], [2.674978, 9.028704, 9.3816], [5.850052, 1.995306, 8.370096], [4.254467, 0.012071, 7.349553], [4.350817, 2.989935, 6.416237], [5.530064, 0.909717, 5.234954], [7.125616, 9.051277, 14.536753], [8.342576, 7.021048, 15.773275], [8.409823, 0.005799, 16.681126], [6.824306, 8.039591, 17.710945], [5.24065, 6.01583, 0.049189], [8.42563, 9.029416, 1.009592], [6.814144, 7.05029, 2.038239], [6.847921, 0.072806, 3.014128], [8.318076, 8.05289, 3.992238], [5.908548, 7.013953, 13.308011], [7.425924, 5.007861, 12.390314], [7.427674, 8.031377, 11.365921], [5.844892, 6.01022, 10.358124], [4.263469, 4.015595, 9.373699], [7.430512, 7.006849, 8.374515], [5.844295, 5.02107, 7.344169], [5.903425, 8.014672, 6.437695], [7.131958, 6.000289, 5.190497], [8.708154, 4.045488, 14.538905], [0.421545, 2.011069, 15.770273], [0.490069, 5.016502, 16.689064], [8.408844, 3.030748, 17.702806], [6.825851, 0.998017, 0.072979], [0.486257, 4.030604, 1.022167], [8.420965, 2.035098, 2.007014], [8.409682, 5.041016, 3.063399], [0.421116, 3.021793, 3.963259], [7.495746, 2.004357, 13.306409], [9.009995, -0.001598, 12.388528], [9.011907, 3.021281, 11.366073], [7.430198, 1.00084, 10.353392], [5.846531, 9.026903, 9.375123], [9.013854, 2.003339, 8.368326], [7.42296, 0.006824, 7.328761], [7.495042, 3.026794, 6.430244], [8.76466, 1.005698, 5.247356], [0.786449, 9.051665, 14.537173], [2.003794, 7.017838, 15.767249], [2.07433, 0.005344, 16.687168], [0.489362, 8.039084, 17.710104], [8.406881, 6.016539, 0.046613], [2.069822, 9.040368, 1.025012], [0.482192, 7.017078, 2.040914], [0.462862, 0.021626, 3.054784], [1.998031, 8.040067, 3.965501], [9.079061, 7.015371, 13.307822], [1.087492, 5.006655, 12.388768], [1.088859, 8.031674, 11.364401], [9.013922, 6.011879, 10.357507], [7.431334, 4.018063, 9.378209], [1.092098, 7.00676, 8.370316], [9.01473, 5.024634, 7.345447], [9.074109, 8.02545, 6.425701], [0.788213, 5.999109, 5.201662]]}}, {"cell": "Σ5(310) tilt boundary with one Zn", "site": "in place of one W, 0.1 Å from site 2, 14 neighbours at 2.65–3.39 Å and the next at 4.15", "energy_from_the_grain_eV": -0.167, "k_mesh": [4, 3, 2], "energy_eV": -1115807.166037152, "stress_GPa": [[5.5017, 0.0, -0.1555], [0.0, 3.5711, 0.0], [-0.1555, 0.0, 0.4511]], "total_site_moment_bohr_magnetons": 0.0, "start_made_by": "relaxation in the learned potential PET-OMat", "start_angstrom": {"symbols": ["W", "W", "W", "W", "W", "W", "W", "W", "W", "W", "W", "W", "W", "W", "W", "W", "W", "W", "W", "W", "W", "W", "W", "W", "W", "W", "W", "W", "W", "W", "W", "W", "W", "W", "W", "W", "W", "W", "W", "W", "W", "W", "W", "W", "W", "W", "W", "W", "W", "W", "W", "W", "W", "W", "W", "W", "W", "W", "W", "W", "W", "W", "W", "W", "W", "W", "W", "W", "W", "W", "W", "Zn", "W", "W", "W", "W", "W", "W", "W", "W", "W", "W", "W", "W", "W", "W", "W", "W", "W", "W", "W", "W", "W", "W", "W", "W", "W", "W", "W", "W", "W", "W", "W", "W", "W", "W", "W", "W"], "cell": [[9.5064, 0.0, 0.0], [0.0, 10.020625, 0.0], [0.0, 0.0, 18.675206]], "positions": [[2.374177, 4.041491, 14.537868], [3.591769, 2.006232, 15.769899], [3.658732, 5.009942, 16.683525], [2.073684, 3.023952, 17.707947], [0.487939, 1.005597, 0.04698], [3.654436, 4.022029, 1.022951], [2.071058, 2.004979, 2.032486], [2.065546, 5.031331, 3.0563], [3.587379, 3.027938, 3.968753], [1.156585, 2.006232, 13.305839], [2.672972, 0.000591, 12.388704], [2.674669, 3.023952, 11.36779], [1.09395, 1.006082, 10.357523], [9.016939, 9.036765, 9.386289], [2.677295, 2.004979, 8.368045], [1.086069, 0.016886, 7.343089], [1.160975, 3.027938, 6.431779], [2.374177, 0.990355, 5.200265], [3.957899, 9.053603, 14.537176], [5.174467, 7.017675, 15.767868], [5.244079, 0.001644, 16.683672], [3.655668, 8.036777, 17.707704], [2.068761, 6.016011, 0.046225], [5.237813, 9.036765, 1.014243], [3.653631, 7.014482, 2.023632], [3.662285, 0.016886, 3.057442], [5.173332, 8.037396, 3.965474], [2.741696, 7.017172, 13.305295], [4.256232, 5.009735, 12.390998], [4.260015, 8.036284, 11.365021], [2.679592, 6.016011, 10.354306], [1.093917, 4.022029, 9.377581], [4.266594, 7.015945, 8.371498], [2.682808, 5.031331, 7.34423], [2.73994, 8.02954, 6.432814], [3.984534, 6.028382, 5.208107], [5.542137, 4.039313, 14.536983], [6.761909, 2.006007, 15.770475], [6.829215, 5.011209, 16.680749], [5.242642, 3.024702, 17.711429], [3.654402, 1.006082, 0.043009], [6.825723, 4.024683, 1.015636], [5.243768, 1.997933, 2.03068], [5.217983, 5.029397, 3.024451], [6.748008, 3.034884, 3.962701], [4.324284, 2.005575, 13.30387], [5.840725, 0.001163, 12.388826], [5.843351, 3.024803, 11.362605], [4.260414, 1.005597, 10.353552], [2.679193, 9.03275, 9.373697], [5.846594, 1.998263, 8.366867], [4.260914, 0.014683, 7.333933], [4.339314, 3.035306, 6.431183], [5.543461, 0.994862, 5.200084], [7.127377, 9.054257, 14.537868], [8.34523, 7.018111, 15.769118], [8.414029, 0.001163, 16.686911], [6.826613, 8.035728, 17.709367], [5.237151, 6.016306, 0.029222], [8.409126, 9.032749, 1.024078], [6.817301, 7.016239, 2.014714], [6.831029, 0.015199, 3.058491], [8.325098, 8.014839, 3.964886], [5.909524, 7.018111, 13.30662], [7.425539, 5.011209, 12.394987], [7.42814, 8.035728, 11.36637], [5.844864, 6.015533, 10.366836], [4.260091, 4.021548, 9.377606], [7.437452, 7.016239, 8.385817], [5.851902, 5.029475, 7.378007], [5.929656, 8.014839, 6.435646], [7.127377, 5.840555, 5.200265], [8.712617, 4.039313, 14.538754], [0.42407, 2.005575, 15.771867], [0.492121, 5.009735, 16.684739], [8.411402, 3.024803, 17.713132], [6.825881, 1.004681, 0.042293], [0.488262, 4.021548, 1.022926], [8.408159, 1.998263, 2.033664], [8.402851, 5.029475, 3.022524], [0.40904, 3.035306, 3.969349], [7.492844, 2.006007, 13.305263], [9.010675, 0.001644, 12.392065], [9.012111, 3.024702, 11.364308], [7.428872, 1.004681, 10.358239], [5.845627, 9.032749, 9.376454], [9.010985, 1.997933, 8.369851], [7.423724, 0.015199, 7.34204], [7.506746, 3.034884, 6.437831], [8.711293, 0.994862, 5.200446], [0.790454, 9.053603, 14.538561], [2.006657, 7.017172, 15.770443], [2.075382, 0.000591, 16.687033], [0.488337, 8.036284, 17.710716], [8.409889, 6.015533, 0.033696], [2.06916, 9.03275, 1.026835], [0.481759, 7.015945, 2.029033], [0.48744, 0.014683, 3.066597], [2.008414, 8.02954, 3.967718], [9.080287, 7.017675, 13.30787], [1.089621, 5.009942, 12.392212], [1.092685, 8.036777, 11.368033], [9.017601, 6.016306, 10.37131], [7.42903, 4.024683, 9.384896], [1.094721, 7.014482, 8.376899], [9.03677, 5.029397, 7.376079], [9.081421, 8.037396, 6.435058], [0.763819, 6.028382, 5.192424]]}, "relaxed_by_dft_angstrom": {"symbols": ["W", "W", "W", "W", "W", "W", "W", "W", "W", "W", "W", "W", "W", "W", "W", "W", "W", "W", "W", "W", "W", "W", "W", "W", "W", "W", "W", "W", "W", "W", "W", "W", "W", "W", "W", "W", "W", "W", "W", "W", "W", "W", "W", "W", "W", "W", "W", "W", "W", "W", "W", "W", "W", "W", "W", "W", "W", "W", "W", "W", "W", "W", "W", "W", "W", "W", "W", "W", "W", "W", "W", "Zn", "W", "W", "W", "W", "W", "W", "W", "W", "W", "W", "W", "W", "W", "W", "W", "W", "W", "W", "W", "W", "W", "W", "W", "W", "W", "W", "W", "W", "W", "W", "W", "W", "W", "W", "W", "W"], "cell": [[9.5064, 0.0, 0.0], [0.0, 10.020625, 0.0], [0.0, 0.0, 18.675206]], "positions": [[2.374177, 4.046254, 14.537869], [3.585301, 2.004694, 15.768507], [3.654978, 5.007196, 16.687916], [2.065782, 3.022328, 17.710294], [0.480669, 1.003858, 0.046712], [3.649615, 4.0217, 1.026757], [2.063194, 2.005908, 2.035466], [2.06665, 5.035804, 3.066731], [3.584126, 3.025255, 3.973171], [1.163052, 2.004694, 13.30723], [2.680226, -0.00104, 12.387112], [2.682571, 3.022328, 11.365443], [1.099602, 1.006316, 10.355635], [9.023567, 9.038141, 9.384786], [2.68516, 2.005908, 8.365065], [1.091093, 0.015913, 7.344313], [1.164227, 3.025255, 6.427361], [2.374177, 0.988456, 5.200266], [3.957289, 9.049376, 14.537816], [5.169749, 7.016044, 15.768529], [5.23813, -0.000141, 16.686087], [3.649453, 8.034823, 17.709052], [2.062344, 6.014194, 0.045744], [5.231187, 9.038141, 1.015745], [3.642986, 7.016808, 2.024325], [3.65726, 0.015913, 3.056218], [5.1569, 8.040107, 3.966683], [2.745218, 7.014779, 13.304119], [4.260628, 5.008854, 12.388859], [4.266984, 8.034928, 11.365786], [2.68601, 6.014194, 10.354788], [1.098739, 4.0217, 9.373774], [4.275349, 7.010567, 8.367432], [2.681703, 5.035804, 7.3338], [2.757286, 8.037142, 6.431473], [3.981425, 6.029368, 5.21274], [5.542159, 4.040472, 14.53576], [6.754519, 2.005048, 15.769448], [6.825132, 5.009217, 16.681589], [5.236034, 3.022751, 17.712727], [3.648752, 1.006316, 0.044896], [6.823094, 4.023279, 1.016121], [5.23868, 2.000327, 2.034758], [5.224014, 5.038618, 3.030616], [6.744643, 3.039344, 3.968596], [4.331009, 2.003921, 13.304992], [5.847068, -0.00076, 12.385925], [5.850252, 3.024247, 11.365431], [4.267684, 1.003858, 10.353819], [2.68665, 9.031181, 9.374114], [5.852399, 2.003175, 8.367046], [4.27054, 0.017325, 7.339283], [4.344912, 3.039413, 6.429023], [5.538369, 0.995733, 5.198653], [7.127377, 9.052347, 14.537869], [8.337646, 7.018269, 15.768932], [8.407685, -0.00076, 16.689812], [6.819894, 8.033815, 17.712724], [5.232071, 6.015988, 0.033613], [8.401498, 9.031192, 1.02882], [6.807112, 7.016181, 2.026094], [6.827789, 0.016388, 3.06478], [8.307534, 8.006696, 3.982351], [5.917107, 7.018269, 13.306805], [7.429621, 5.009217, 12.394148], [7.434859, 8.033815, 11.363013], [5.853509, 6.015021, 10.364528], [4.263289, 4.019697, 9.377622], [7.447642, 7.016181, 8.374437], [5.857882, 5.031283, 7.374108], [5.947219, 8.006696, 6.418181], [7.127377, 5.855318, 5.200266], [8.712594, 4.040472, 14.539977], [0.417344, 2.003921, 15.770745], [0.487725, 5.008854, 16.686879], [8.404501, 3.024247, 17.710306], [6.818891, 1.004312, 0.045201], [0.485064, 4.019697, 1.022909], [8.402355, 2.003175, 2.033485], [8.396872, 5.031283, 3.026423], [0.403441, 3.039413, 3.971508], [7.500234, 2.005048, 13.306289], [9.016624, -0.000141, 12.38965], [9.018719, 3.022751, 11.363011], [7.435862, 1.004312, 10.355331], [5.853255, 9.031192, 9.371711], [9.016073, 2.000327, 8.365773], [7.426965, 0.016388, 7.335751], [7.51011, 3.039344, 6.431936], [8.716384, 0.995733, 5.201878], [0.791065, 9.049376, 14.537922], [2.003135, 7.014779, 15.771619], [2.068127, -0.00104, 16.688625], [0.481369, 8.034928, 17.709952], [8.401244, 6.015021, 0.036004], [2.061703, 9.031181, 1.026418], [0.473004, 7.010567, 2.0331], [0.477813, 0.017325, 3.061249], [1.991067, 8.037142, 3.969058], [9.085005, 7.016044, 13.307209], [1.093375, 5.007196, 12.387821], [1.098901, 8.034823, 11.366685], [9.022683, 6.015988, 10.366919], [7.43166, 4.023279, 9.38441], [1.105367, 7.016808, 8.376206], [9.03074, 5.038618, 7.369915], [9.097854, 8.040107, 6.433848], [0.766928, 6.029368, 5.187792]]}}, {"cell": "Σ5(310) tilt boundary with one Zn", "site": "interstitial, 8 neighbours at 2.40–2.57 Å and the next at 3.13", "energy_from_the_grain_eV": -0.014, "k_mesh": [4, 3, 2], "energy_eV": -1126204.2353775185, "stress_GPa": [[3.3832, 0.0, 0.7732], [0.0, 1.8399, 0.0], [0.7732, 0.0, -2.1558]], "total_site_moment_bohr_magnetons": 0.0, "start_made_by": "relaxation in the learned potential PET-OMat", "start_angstrom": {"symbols": ["W", "W", "W", "W", "W", "W", "W", "W", "W", "W", "W", "W", "W", "W", "W", "W", "W", "W", "W", "W", "W", "W", "W", "W", "W", "W", "W", "W", "W", "W", "W", "W", "W", "W", "W", "W", "W", "W", "W", "W", "W", "W", "W", "W", "W", "W", "W", "W", "W", "W", "W", "W", "W", "W", "W", "W", "W", "W", "W", "W", "W", "W", "W", "W", "W", "W", "W", "W", "W", "W", "W", "W", "W", "W", "W", "W", "W", "W", "W", "W", "W", "W", "W", "W", "W", "W", "W", "W", "W", "W", "W", "W", "W", "W", "W", "W", "W", "W", "W", "W", "W", "W", "W", "W", "W", "W", "W", "W", "Zn"], "cell": [[9.5064, 0.0, 0.0], [0.0, 10.020625, 0.0], [0.0, 0.0, 18.675206]], "positions": [[2.374555, 4.037149, 14.537192], [3.626261, 2.006572, 15.769426], [3.695368, 5.00827, 16.666163], [2.113345, 3.025719, 17.697296], [0.532537, 1.013767, 0.00725], [3.705946, 4.022312, 0.996974], [2.133233, 2.013419, 2.004242], [2.116073, 5.026016, 3.028446], [3.663956, 3.059016, 3.937755], [1.125888, 2.007781, 13.308801], [2.638958, 0.001034, 12.405049], [2.635671, 3.02718, 11.37636], [1.047451, 1.013767, 10.392658], [8.954378, 9.034925, 9.426156], [2.631493, 2.016813, 8.393022], [1.041915, 0.049609, 7.495335], [1.09655, 3.034467, 6.447473], [2.444585, 1.096434, 5.21097], [3.959584, 9.046886, 14.537299], [5.211528, 7.015122, 15.769253], [5.280043, 0.001116, 16.668751], [3.702477, 8.036901, 17.686523], [2.115969, 6.009491, 0.014391], [5.296969, 9.037693, 0.997831], [3.751111, 6.989967, 1.951746], [3.727891, 0.034215, 3.033311], [5.243859, 8.033975, 3.950566], [2.708044, 7.015978, 13.305215], [4.220785, 5.007746, 12.405345], [4.217621, 8.036457, 11.380836], [2.63162, 6.013665, 10.372925], [1.04717, 4.023957, 9.394951], [4.205296, 7.010368, 8.398151], [2.627669, 5.031806, 7.350819], [2.72044, 7.999815, 6.445263], [3.980699, 5.987377, 5.195988], [5.543195, 4.0347, 14.537556], [6.79408, 2.005984, 15.771254], [6.865605, 5.007746, 16.669768], [5.283787, 3.024878, 17.698383], [3.704742, 1.007308, 0.024168], [6.874422, 4.024015, 1.007542], [5.297702, 2.009494, 2.011726], [5.299358, 5.028724, 3.035523], [6.808663, 3.033339, 3.962519], [4.292309, 2.005984, 13.30386], [5.806346, 0.001116, 12.406362], [5.802602, 3.024878, 11.37673], [4.215056, 1.007154, 10.37092], [2.633972, 9.032354, 9.404781], [5.788687, 2.009494, 8.388181], [4.205887, 0.017615, 7.354218], [4.277726, 3.033339, 6.437389], [5.543195, 0.977972, 5.199953], [7.126805, 9.046886, 14.537814], [8.378346, 7.015978, 15.769899], [8.447431, 0.001034, 16.670064], [6.868767, 8.036457, 17.694277], [5.2967, 6.005796, 0.011959], [8.452417, 9.032354, 0.995127], [6.881092, 7.010368, 2.001755], [6.880502, 0.017615, 3.045689], [8.365949, 7.999815, 3.954645], [5.874861, 7.015122, 13.305861], [7.391022, 5.00827, 12.40895], [7.383911, 8.036901, 11.38859], [5.789688, 6.005796, 10.387949], [4.211966, 4.024015, 9.392366], [7.335277, 6.989967, 8.448161], [5.787031, 5.028724, 7.364384], [5.842531, 8.033975, 6.449342], [7.10569, 5.987377, 5.203919], [8.711835, 4.037149, 14.537921], [0.454101, 2.007781, 15.766313], [0.524326, 5.009009, 16.670344], [8.450718, 3.02718, 17.698753], [6.871332, 1.007154, 0.028988], [0.532818, 4.023957, 1.004956], [8.454895, 2.016813, 2.006885], [8.45872, 5.031806, 3.049088], [0.483439, 3.034467, 3.952435], [7.460128, 2.006572, 13.305688], [8.97493, 0.001978, 12.411493], [8.973043, 3.025719, 11.377817], [7.381646, 1.007308, 10.37574], [5.789419, 9.037693, 9.402077], [8.953155, 2.013419, 8.395665], [7.358499, 0.034215, 7.366596], [7.422434, 3.059016, 6.462153], [8.641805, 1.096434, 5.188937], [0.789995, 9.04461, 14.537556], [2.040128, 7.013889, 15.766998], [2.11146, 0.001978, 16.66362], [0.5297, 8.036722, 17.694196], [8.454768, 6.013665, 0.026983], [2.13201, 9.034925, 0.973752], [0.541887, 7.010679, 1.997482], [0.538075, 0.049609, 2.904572], [2.234928, 7.942812, 3.814627], [9.046261, 7.013889, 13.308115], [1.055663, 5.009009, 12.404769], [1.050289, 8.036722, 11.380917], [8.970419, 6.009491, 10.385517], [7.380442, 4.022312, 9.402934], [1.038101, 7.010679, 8.402425], [8.970316, 5.026016, 7.371461], [8.851461, 7.942812, 6.585281], [0.789995, 6.044771, 5.199953], [0.789995, 9.194847, 5.199953]]}, "relaxed_by_dft_angstrom": {"symbols": ["W", "W", "W", "W", "W", "W", "W", "W", "W", "W", "W", "W", "W", "W", "W", "W", "W", "W", "W", "W", "W", "W", "W", "W", "W", "W", "W", "W", "W", "W", "W", "W", "W", "W", "W", "W", "W", "W", "W", "W", "W", "W", "W", "W", "W", "W", "W", "W", "W", "W", "W", "W", "W", "W", "W", "W", "W", "W", "W", "W", "W", "W", "W", "W", "W", "W", "W", "W", "W", "W", "W", "W", "W", "W", "W", "W", "W", "W", "W", "W", "W", "W", "W", "W", "W", "W", "W", "W", "W", "W", "W", "W", "W", "W", "W", "W", "W", "W", "W", "W", "W", "W", "W", "W", "W", "W", "W", "W", "Zn"], "cell": [[9.5064, 0.0, 0.0], [0.0, 10.020625, 0.0], [0.0, 0.0, 18.675206]], "positions": [[2.374182, 4.038677, 14.539132], [3.611016, 2.00734, 15.766944], [3.682222, 5.007519, 16.665998], [2.098211, 3.025739, 17.695564], [0.519354, 1.012925, 0.00774], [3.690246, 4.023292, 0.996379], [2.115505, 2.014813, 2.00837], [2.09365, 5.02123, 3.032325], [3.642157, 3.057441, 3.941092], [1.142726, 2.007257, 13.309703], [2.651559, 0.000213, 12.404308], [2.651622, 3.028055, 11.378359], [1.060635, 1.012925, 10.392167], [8.968139, 9.035393, 9.432913], [2.647381, 2.019319, 8.3911], [1.043626, 0.045809, 7.491198], [1.125719, 3.030442, 6.446196], [2.452239, 1.076552, 5.20297], [3.959865, 9.051164, 14.538923], [5.193722, 7.01637, 15.764915], [5.268284, 0.001885, 16.669104], [3.687263, 8.037959, 17.684754], [2.102794, 6.007511, 0.014913], [5.285121, 9.038451, 0.996268], [3.736829, 6.986918, 1.947269], [3.720903, 0.034684, 3.03116], [5.234993, 8.025109, 3.947691], [2.725399, 7.014478, 13.307833], [4.234093, 5.007779, 12.403262], [4.232401, 8.037321, 11.383115], [2.645244, 6.014744, 10.371683], [1.062259, 4.023476, 9.396418], [4.215489, 7.013377, 8.391265], [2.643462, 5.035802, 7.346971], [2.710434, 8.01895, 6.427706], [3.980622, 5.986606, 5.198144], [5.543194, 4.037844, 14.537557], [6.779002, 2.007424, 15.770614], [6.852296, 5.007779, 16.671851], [5.269427, 3.024805, 17.696623], [3.689983, 1.008699, 0.02351], [6.860404, 4.023406, 1.009481], [5.279379, 2.010049, 2.01547], [5.283868, 5.028742, 3.036294], [6.790861, 3.032274, 3.961878], [4.307387, 2.007424, 13.304499], [5.818105, 0.001885, 12.40601], [5.816962, 3.024805, 11.378491], [4.228739, 1.007033, 10.370286], [2.644702, 9.034865, 9.402187], [5.807009, 2.010049, 8.384437], [4.214569, 0.018634, 7.352405], [4.295528, 3.032274, 6.438029], [5.543194, 0.971203, 5.199954], [7.126524, 9.051164, 14.53619], [8.36099, 7.014478, 15.767281], [8.43483, 0.000213, 16.670805], [6.853988, 8.037321, 17.691998], [5.285055, 6.00811, 0.013649], [8.441687, 9.034865, 0.997721], [6.8709, 7.013377, 2.008642], [6.871819, 0.018634, 3.047502], [8.375955, 8.01895, 3.972202], [5.892667, 7.01637, 13.310199], [7.404167, 5.007519, 12.409115], [7.399126, 8.037959, 11.390359], [5.801334, 6.00811, 10.386259], [4.225985, 4.023406, 9.390426], [7.34956, 6.986918, 8.452639], [5.802521, 5.028742, 7.363613], [5.851396, 8.025109, 6.452217], [7.105767, 5.986606, 5.201764], [8.712207, 4.038677, 14.535981], [0.437262, 2.007257, 15.76541], [0.510862, 5.008818, 16.671153], [8.434767, 3.028055, 17.696755], [6.85765, 1.007033, 0.029622], [0.51773, 4.023476, 1.00349], [8.439008, 2.019319, 2.008807], [8.442927, 5.035802, 3.052936], [0.45427, 3.030442, 3.953711], [7.475373, 2.00734, 13.308169], [8.986369, 0.002877, 12.416671], [8.988178, 3.025739, 11.37955], [7.396405, 1.008699, 10.376397], [5.801268, 9.038451, 9.403639], [8.970884, 2.014813, 8.391537], [7.365485, 0.034684, 7.368747], [7.444232, 3.057441, 6.458816], [8.63415, 1.076552, 5.196937], [0.789994, 9.041026, 14.537557], [2.025536, 7.012535, 15.766703], [2.10002, 0.002877, 16.658442], [0.513942, 8.037991, 17.689011], [8.441144, 6.014744, 0.028224], [2.11825, 9.035393, 0.966995], [0.526778, 7.010758, 1.991916], [0.536363, 0.045809, 2.908709], [2.241994, 7.927596, 3.786668], [9.060853, 7.012535, 13.30841], [1.069127, 5.008818, 12.40396], [1.066047, 8.037991, 11.386103], [8.983595, 6.007511, 10.384994], [7.396143, 4.023292, 9.403528], [1.053211, 7.010758, 8.407991], [8.992739, 5.02123, 7.367583], [8.844395, 7.927596, 6.613239], [0.789994, 6.071888, 5.199954], [0.789994, 9.206039, 5.199954]]}}, {"cell": "clean Σ5(210) tilt boundary", "k_mesh": [4, 5, 2], "energy_eV": -873348.3189772194, "stress_GPa": [[3.3706, -0.0, -0.0], [-0.0, 5.5311, -0.2072], [-0.0, -0.2072, -0.4242]], "total_site_moment_bohr_magnetons": 0.0, "start_made_by": "relaxation in the learned potential PET-OMat", "start_angstrom": {"symbols": ["W", "W", "W", "W", "W", "W", "W", "W", "W", "W", "W", "W", "W", "W", "W", "W", "W", "W", "W", "W", "W", "W", "W", "W", "W", "W", "W", "W", "W", "W", "W", "W", "W", "W", "W", "W", "W", "W", "W", "W", "W", "W", "W", "W", "W", "W", "W", "W", "W", "W", "W", "W", "W", "W", "W", "W", "W", "W", "W", "W", "W", "W", "W", "W", "W", "W", "W", "W", "W", "W", "W", "W", "W", "W", "W", "W", "W", "W", "W", "W", "W", "W", "W", "W"], "cell": [[9.5064, 0.0, 0.0], [0.0, 7.085652, -0.0], [0.0, 3.306638, 20.520443]], "positions": [[3.970209, 3.600212, 15.519647], [0.779628, 8.123897, 16.835357], [2.358479, 5.814654, 17.08991], [0.761426, 3.705088, 18.057112], [2.355851, 8.637612, 18.879548], [0.770476, 6.485884, 19.421484], [2.352271, 4.395196, 20.117152], [0.767871, 5.997324, 0.43363], [2.354876, 3.906635, 1.129298], [0.771451, 1.754907, 1.671234], [2.345826, 6.687431, 2.49367], [0.774079, 4.577866, 3.460872], [2.364028, 2.268622, 3.715425], [8.723409, 6.792307, 5.031135], [2.373225, 8.440734, 14.781387], [0.788469, 6.260238, 14.281491], [2.377151, 4.167662, 13.43645], [0.790632, 9.103131, 12.713477], [2.374877, 6.957608, 12.073892], [0.790309, 4.85036, 11.343354], [2.374733, 2.725587, 10.60598], [0.790333, 7.666932, 9.944802], [2.374709, 5.542159, 9.207428], [0.790477, 3.434911, 8.47689], [2.375032, 1.289388, 7.837305], [0.792751, 6.224857, 7.114332], [2.372869, 4.132281, 6.269291], [0.788825, 1.951785, 5.769395], [7.139009, 3.600212, 15.519647], [3.948428, 8.123897, 16.835357], [5.527279, 5.814654, 17.08991], [3.930226, 3.705088, 18.057112], [5.524651, 8.637612, 18.879548], [3.939276, 6.485884, 19.421484], [5.521071, 4.395196, 20.117152], [3.936671, 5.997324, 0.43363], [5.523676, 3.906635, 1.129298], [3.940251, 1.754907, 1.671234], [5.514626, 6.687431, 2.49367], [3.942879, 4.577866, 3.460872], [5.532828, 2.268622, 3.715425], [2.385809, 6.792307, 5.031135], [5.542025, 8.440734, 14.781387], [3.957269, 6.260238, 14.281491], [5.545951, 4.167662, 13.43645], [3.959432, 9.103131, 12.713477], [5.543677, 6.957608, 12.073892], [3.959109, 4.85036, 11.343354], [5.543533, 2.725587, 10.60598], [3.959133, 7.666932, 9.944802], [5.543509, 5.542159, 9.207428], [3.959277, 3.434911, 8.47689], [5.543832, 1.289388, 7.837305], [3.961551, 6.224857, 7.114332], [5.541669, 4.132281, 6.269291], [3.957625, 1.951785, 5.769395], [0.801409, 3.600212, 15.519647], [7.117228, 8.123897, 16.835357], [8.696079, 5.814654, 17.08991], [7.099026, 3.705088, 18.057112], [8.693451, 8.637612, 18.879548], [7.108076, 6.485884, 19.421484], [8.689871, 4.395196, 20.117152], [7.105471, 5.997324, 0.43363], [8.692476, 3.906635, 1.129298], [7.109051, 1.754907, 1.671234], [8.683426, 6.687431, 2.49367], [7.111679, 4.577866, 3.460872], [8.701628, 2.268622, 3.715425], [5.554609, 6.792307, 5.031135], [8.710825, 8.440734, 14.781387], [7.126069, 6.260238, 14.281491], [8.714751, 4.167662, 13.43645], [7.128232, 9.103131, 12.713477], [8.712477, 6.957608, 12.073892], [7.127909, 4.85036, 11.343354], [8.712333, 2.725587, 10.60598], [7.127933, 7.666932, 9.944802], [8.712309, 5.542159, 9.207428], [7.128077, 3.434911, 8.47689], [8.712632, 1.289388, 7.837305], [7.130351, 6.224857, 7.114332], [8.710469, 4.132281, 6.269291], [7.126425, 1.951785, 5.769395]]}, "relaxed_by_dft_angstrom": {"symbols": ["W", "W", "W", "W", "W", "W", "W", "W", "W", "W", "W", "W", "W", "W", "W", "W", "W", "W", "W", "W", "W", "W", "W", "W", "W", "W", "W", "W", "W", "W", "W", "W", "W", "W", "W", "W", "W", "W", "W", "W", "W", "W", "W", "W", "W", "W", "W", "W", "W", "W", "W", "W", "W", "W", "W", "W", "W", "W", "W", "W", "W", "W", "W", "W", "W", "W", "W", "W", "W", "W", "W", "W", "W", "W", "W", "W", "W", "W", "W", "W", "W", "W", "W", "W"], "cell": [[9.5064, 0.0, 0.0], [0.0, 7.085652, 0.0], [0.0, 3.306638, 20.520443]], "positions": [[3.996915, 3.588903, 15.539296], [0.775267, 8.171619, 16.817255], [2.34788, 5.810677, 17.122332], [0.736823, 3.701571, 18.064305], [2.341086, 8.6205, 18.886133], [0.757346, 6.487982, 19.422564], [2.335511, 4.38627, 20.125752], [0.751111, 6.006249, 0.42503], [2.341746, 3.904537, 1.128218], [0.756686, 1.772019, 1.664649], [2.321223, 6.690948, 2.486477], [0.76348, 4.581842, 3.42845], [2.359667, 2.2209, 3.733527], [8.750115, 6.803617, 5.011486], [2.380183, 8.383916, 14.762069], [0.794782, 6.221426, 14.262288], [2.389247, 4.145923, 13.441897], [0.799712, 9.100869, 12.711982], [2.382005, 6.95183, 12.055969], [0.797826, 4.84338, 11.342468], [2.383155, 2.723658, 10.603787], [0.798755, 7.668861, 9.946995], [2.382226, 5.549139, 9.208314], [0.797605, 3.440689, 8.494813], [2.384112, 1.29165, 7.8388], [0.804847, 6.246596, 7.108885], [2.379182, 4.171093, 6.288494], [0.795783, 2.008603, 5.788713], [7.165715, 3.588903, 15.539296], [3.944067, 8.171619, 16.817255], [5.51668, 5.810677, 17.122332], [3.905623, 3.701571, 18.064305], [5.509886, 8.6205, 18.886133], [3.926146, 6.487982, 19.422564], [5.504311, 4.38627, 20.125752], [3.919911, 6.006249, 0.42503], [5.510546, 3.904537, 1.128218], [3.925486, 1.772019, 1.664649], [5.490023, 6.690948, 2.486477], [3.93228, 4.581842, 3.42845], [5.528467, 2.2209, 3.733527], [2.412515, 6.803617, 5.011486], [5.548983, 8.383916, 14.762069], [3.963582, 6.221426, 14.262288], [5.558047, 4.145923, 13.441897], [3.968512, 9.100869, 12.711982], [5.550805, 6.95183, 12.055969], [3.966626, 4.84338, 11.342468], [5.551955, 2.723658, 10.603787], [3.967555, 7.668861, 9.946995], [5.551026, 5.549139, 9.208314], [3.966405, 3.440689, 8.494813], [5.552912, 1.29165, 7.8388], [3.973647, 6.246596, 7.108885], [5.547982, 4.171093, 6.288494], [3.964583, 2.008603, 5.788713], [0.828115, 3.588903, 15.539296], [7.112867, 8.171619, 16.817255], [8.68548, 5.810677, 17.122332], [7.074423, 3.701571, 18.064305], [8.678686, 8.6205, 18.886133], [7.094946, 6.487982, 19.422564], [8.673111, 4.38627, 20.125752], [7.088711, 6.006249, 0.42503], [8.679346, 3.904537, 1.128218], [7.094286, 1.772019, 1.664649], [8.658823, 6.690948, 2.486477], [7.10108, 4.581842, 3.42845], [8.697267, 2.2209, 3.733527], [5.581315, 6.803617, 5.011486], [8.717783, 8.383916, 14.762069], [7.132382, 6.221426, 14.262288], [8.726847, 4.145923, 13.441897], [7.137312, 9.100869, 12.711982], [8.719605, 6.95183, 12.055969], [7.135426, 4.84338, 11.342468], [8.720755, 2.723658, 10.603787], [7.136355, 7.668861, 9.946995], [8.719826, 5.549139, 9.208314], [7.135205, 3.440689, 8.494813], [8.721712, 1.29165, 7.8388], [7.142447, 6.246596, 7.108885], [8.716782, 4.171093, 6.288494], [7.133383, 2.008603, 5.788713]]}}, {"cell": "Σ5(210) tilt boundary with one Zn", "site": "interstitial, 10 neighbours at 2.45–3.03 Å and the next at 3.98", "energy_from_the_grain_eV": -1.119, "k_mesh": [4, 5, 2], "energy_eV": -876673.9773052677, "stress_GPa": [[0.2627, -0.0015, -0.3368], [-0.0015, 3.8563, -0.9336], [-0.3368, -0.9336, -3.0413]], "total_site_moment_bohr_magnetons": 0.0, "start_made_by": "relaxation in the learned potential PET-OMat", "start_angstrom": {"symbols": ["W", "W", "W", "W", "W", "W", "W", "W", "W", "W", "W", "W", "W", "W", "W", "W", "W", "W", "W", "W", "W", "W", "W", "W", "W", "W", "W", "W", "W", "W", "W", "W", "W", "W", "W", "W", "W", "W", "W", "W", "W", "W", "W", "W", "W", "W", "W", "W", "W", "W", "W", "W", "W", "W", "W", "W", "W", "W", "W", "W", "W", "W", "W", "W", "W", "W", "W", "W", "W", "W", "W", "W", "W", "W", "W", "W", "W", "W", "W", "W", "W", "W", "W", "W", "Zn"], "cell": [[9.5064, 0.0, 0.0], [0.0, 7.085652, 0.0], [0.0, 3.306638, 20.520443]], "positions": [[4.595019, 3.708424, 15.602529], [0.760985, 8.120868, 16.820188], [2.35767, 5.845554, 17.175017], [0.709981, 3.776601, 18.210058], [2.353496, 8.689308, 18.899762], [0.773937, 6.570318, 19.476978], [2.351485, 4.463332, 20.189254], [0.766165, 6.079629, 0.459272], [2.355129, 3.984845, 1.165548], [0.767977, 1.85013, 1.711309], [2.343611, 6.767954, 2.501602], [0.774157, 4.657278, 3.475024], [2.363925, 2.293331, 3.760384], [8.738748, 6.833808, 5.018548], [2.375282, 8.268975, 14.696197], [0.791534, 6.142154, 14.232005], [2.380426, 4.071857, 13.591326], [0.789585, 9.061388, 12.707534], [2.375448, 6.891926, 12.037262], [0.816568, 4.796882, 11.323404], [2.376743, 2.678696, 10.616236], [0.796202, 7.624928, 9.93441], [2.375834, 5.508788, 9.193582], [0.795803, 3.404303, 8.489496], [2.377404, 1.260912, 7.838847], [0.799248, 6.21341, 7.090049], [2.374629, 4.154846, 6.298463], [0.792936, 1.993293, 5.793125], [7.148263, 3.635801, 15.540325], [3.966866, 8.120868, 16.820188], [5.557204, 5.87468, 17.209578], [3.977242, 3.776601, 18.210058], [5.525802, 8.696796, 18.907038], [3.936322, 6.570318, 19.476978], [5.533742, 4.47579, 20.195374], [3.936806, 6.079629, 0.459272], [5.523674, 3.987379, 1.169098], [3.939015, 1.85013, 1.711309], [5.514554, 6.769353, 2.501757], [3.941184, 4.657278, 3.475024], [5.531547, 2.294092, 3.761393], [2.395063, 6.832811, 5.02105], [5.565981, 8.308519, 14.722147], [3.957725, 6.142154, 14.232005], [5.580448, 4.07575, 13.285461], [3.965224, 9.061388, 12.707534], [5.538421, 6.895288, 12.022872], [3.9351, 4.796882, 11.323404], [5.538586, 2.668969, 10.561663], [3.957285, 7.624928, 9.93441], [5.535955, 5.511834, 9.179724], [3.955094, 3.404303, 8.489496], [5.544485, 1.255306, 7.825496], [3.961605, 6.21341, 7.090049], [5.540621, 4.154437, 6.294828], [3.957629, 1.993293, 5.793125], [0.195108, 3.708424, 15.602529], [7.117125, 8.277304, 16.814913], [8.664537, 5.87468, 17.209578], [7.096811, 3.759461, 18.09812], [8.687591, 8.696796, 18.907038], [7.108329, 6.578479, 19.46795], [8.675629, 4.47579, 20.195374], [7.104685, 6.084462, 0.45112], [8.692985, 3.987379, 1.169098], [7.106696, 1.854868, 1.711654], [8.679069, 6.769353, 2.501757], [7.11087, 4.661011, 3.475888], [8.702704, 2.294092, 3.761393], [5.557779, 6.833808, 5.018548], [8.690984, 8.308519, 14.722147], [7.127829, 6.141104, 14.245036], [8.686805, 4.07575, 13.285461], [7.130604, 9.033983, 12.666558], [8.718875, 6.895288, 12.022872], [7.129034, 4.804457, 11.261911], [8.721301, 2.668969, 10.561663], [7.129943, 7.624263, 9.91673], [8.722114, 5.511834, 9.179724], [7.128648, 3.403122, 8.475734], [8.716724, 1.255306, 7.825496], [7.133626, 6.210752, 7.080108], [8.715038, 4.154437, 6.294828], [7.128482, 1.990479, 5.790084], [2.368296, 3.073367, 16.444783]]}, "relaxed_by_dft_angstrom": {"symbols": ["W", "W", "W", "W", "W", "W", "W", "W", "W", "W", "W", "W", "W", "W", "W", "W", "W", "W", "W", "W", "W", "W", "W", "W", "W", "W", "W", "W", "W", "W", "W", "W", "W", "W", "W", "W", "W", "W", "W", "W", "W", "W", "W", "W", "W", "W", "W", "W", "W", "W", "W", "W", "W", "W", "W", "W", "W", "W", "W", "W", "W", "W", "W", "W", "W", "W", "W", "W", "W", "W", "W", "W", "W", "W", "W", "W", "W", "W", "W", "W", "W", "W", "W", "W", "Zn"], "cell": [[9.5064, 0.0, 0.0], [0.0, 7.085652, 0.0], [0.0, 3.306638, 20.520443]], "positions": [[4.564662, 3.726109, 15.57795], [0.762617, 8.078091, 16.825852], [2.358835, 5.856906, 17.187809], [0.717756, 3.753082, 18.20431], [2.355846, 8.683842, 18.892552], [0.773085, 6.55026, 19.485268], [2.35197, 4.450054, 20.170594], [0.759736, 6.059564, 0.460012], [2.351503, 3.963022, 1.156566], [0.763166, 1.82321, 1.709481], [2.322539, 6.742047, 2.501814], [0.771968, 4.624966, 3.469363], [2.364946, 2.270217, 3.756651], [8.760457, 6.834426, 5.022299], [2.369323, 8.308192, 14.727713], [0.789838, 6.158981, 14.247638], [2.37155, 4.095427, 13.585561], [0.78525, 9.076211, 12.712436], [2.375736, 6.912753, 12.050976], [0.816152, 4.81859, 11.322326], [2.378182, 2.700734, 10.616842], [0.798028, 7.646182, 9.937834], [2.379506, 5.530458, 9.198864], [0.800604, 3.424087, 8.48508], [2.38505, 1.281318, 7.841736], [0.810804, 6.233179, 7.097194], [2.382141, 4.167349, 6.291289], [0.802929, 2.002562, 5.795743], [7.117365, 3.629907, 15.498774], [3.961232, 8.078968, 16.825882], [5.557305, 5.858317, 17.207507], [3.996052, 3.75465, 18.204376], [5.524287, 8.680158, 18.904626], [3.934967, 6.550355, 19.485928], [5.532269, 4.456815, 20.19311], [3.934123, 6.05969, 0.460706], [5.519212, 3.965876, 1.165743], [3.934526, 1.822298, 1.710277], [5.496394, 6.735509, 2.516336], [3.940783, 4.625299, 3.468226], [5.533134, 2.269409, 3.75572], [2.427231, 6.828985, 5.016004], [5.555294, 8.362169, 14.734863], [3.951444, 6.158288, 14.248707], [5.564881, 4.099215, 13.271585], [3.961215, 9.076511, 12.712397], [5.538761, 6.916776, 12.030231], [3.938192, 4.819109, 11.3223], [5.541505, 2.684841, 10.562379], [3.96119, 7.646487, 9.938418], [5.539619, 5.530826, 9.184246], [3.961233, 3.424486, 8.485687], [5.551363, 1.273026, 7.82856], [3.973159, 6.234053, 7.101304], [5.547049, 4.164488, 6.292797], [3.966262, 2.00487, 5.796419], [0.159381, 3.736111, 15.582241], [7.11577, 8.224128, 16.818095], [8.665124, 5.859976, 17.207297], [7.107952, 3.725245, 18.070162], [8.692516, 8.680704, 18.905001], [7.107106, 6.554386, 19.467947], [8.677218, 4.457327, 20.191002], [7.100403, 6.061215, 0.448869], [8.690067, 3.965986, 1.165018], [7.102801, 1.825754, 1.70889], [8.65981, 6.736339, 2.512847], [7.109548, 4.621838, 3.466132], [8.705482, 2.270013, 3.755659], [5.578195, 6.834099, 5.024631], [8.688493, 8.365494, 14.735623], [7.126052, 6.158025, 14.260659], [8.686098, 4.098166, 13.270107], [7.126189, 9.039816, 12.668417], [8.718898, 6.916951, 12.030302], [7.129885, 4.819417, 11.268012], [8.721823, 2.684811, 10.56211], [7.133161, 7.639482, 9.916623], [8.726591, 5.530725, 9.184287], [7.134442, 3.422698, 8.472043], [8.725274, 1.272491, 7.82798], [7.145593, 6.227249, 7.085407], [8.723967, 4.163729, 6.2929], [7.137336, 2.002215, 5.794117], [2.360188, 3.071673, 16.438924]]}}, {"cell": "Σ5(210) tilt boundary with one Zn", "site": "in place of one W, 0.1 Å from site 4, 12 neighbours at 2.57–3.23 Å and the next at 4.06", "energy_from_the_grain_eV": -1.041, "k_mesh": [4, 5, 2], "energy_eV": -866276.6763282685, "stress_GPa": [[3.8482, -0.0457, -0.2282], [-0.0457, 5.1274, 0.2681], [-0.2282, 0.2681, -0.5117]], "total_site_moment_bohr_magnetons": 0.0, "start_made_by": "relaxation in the learned potential PET-OMat", "start_angstrom": {"symbols": ["W", "W", "W", "Zn", "W", "W", "W", "W", "W", "W", "W", "W", "W", "W", "W", "W", "W", "W", "W", "W", "W", "W", "W", "W", "W", "W", "W", "W", "W", "W", "W", "W", "W", "W", "W", "W", "W", "W", "W", "W", "W", "W", "W", "W", "W", "W", "W", "W", "W", "W", "W", "W", "W", "W", "W", "W", "W", "W", "W", "W", "W", "W", "W", "W", "W", "W", "W", "W", "W", "W", "W", "W", "W", "W", "W", "W", "W", "W", "W", "W", "W", "W", "W", "W"], "cell": [[9.5064, 0.0, 0.0], [0.0, 7.085652, 0.0], [0.0, 3.306638, 20.520443]], "positions": [[4.009238, 3.568882, 15.5718], [0.780647, 7.954481, 16.863181], [2.377224, 5.653551, 16.532842], [0.760333, 3.748284, 18.106536], [2.34626, 8.589043, 18.902665], [0.771851, 6.433394, 19.448596], [2.350832, 4.355891, 20.154402], [0.768207, 5.979609, 0.431654], [2.353105, 3.875128, 1.143383], [0.770218, 1.742971, 1.687589], [2.345951, 6.670657, 2.502326], [0.774392, 4.574704, 3.434528], [2.364248, 2.213183, 3.74901], [8.732312, 6.812738, 5.026124], [2.371779, 8.427847, 14.797852], [0.791351, 6.282446, 14.224263], [2.376068, 4.196713, 13.50555], [0.794126, 9.148783, 12.73839], [2.37811, 7.004932, 12.062106], [0.792556, 4.886213, 11.370733], [2.377009, 2.772055, 10.630154], [0.793465, 7.714585, 9.957327], [2.375841, 5.587686, 9.228051], [0.79217, 3.478522, 8.512814], [2.378183, 1.326951, 7.85751], [0.797148, 6.277519, 7.125668], [2.375783, 4.197333, 6.302295], [0.792004, 2.03233, 5.808609], [7.120732, 3.568882, 15.5718], [3.930267, 8.093805, 16.843695], [5.527592, 5.74771, 17.216544], [3.928916, 3.638078, 18.119675], [5.523418, 8.578695, 18.892766], [3.924996, 6.440157, 19.424771], [5.521407, 4.345104, 20.152754], [3.93762, 5.96301, 0.439556], [5.525051, 3.873472, 1.136596], [3.939952, 1.745722, 1.680547], [5.513533, 6.668764, 2.499001], [3.943509, 4.566763, 3.448004], [5.533847, 2.21683, 3.752761], [2.397657, 6.812738, 5.026124], [5.545204, 8.419294, 14.796256], [3.962661, 6.274923, 14.249589], [5.550348, 4.197281, 13.46211], [3.95998, 9.14908, 12.735148], [5.54537, 7.006088, 12.059158], [3.959, 4.887353, 11.362021], [5.546665, 2.771192, 10.624535], [3.962948, 7.714781, 9.95979], [5.545756, 5.586281, 9.228068], [3.960215, 3.477684, 8.511307], [5.547326, 1.326531, 7.856534], [3.965583, 6.279319, 7.128018], [5.544551, 4.198529, 6.301684], [3.961232, 2.032717, 5.807057], [0.811785, 3.517633, 15.549724], [7.137427, 8.093805, 16.843695], [8.67796, 5.653551, 16.532842], [7.09815, 3.638078, 18.119675], [8.700575, 8.589043, 18.902665], [7.125105, 6.440157, 19.424771], [8.691981, 4.355891, 20.154402], [7.105193, 5.96301, 0.439556], [8.696996, 3.875128, 1.143383], [7.106884, 1.745722, 1.680547], [8.681114, 6.670657, 2.502326], [7.111674, 4.566763, 3.448004], [8.703446, 2.213183, 3.74901], [5.564985, 6.812207, 5.025911], [8.718629, 8.427847, 14.797852], [7.12644, 6.274923, 14.249589], [8.724628, 4.196713, 13.50555], [7.134671, 9.14908, 12.735148], [8.71263, 7.004932, 12.062106], [7.132512, 4.887353, 11.362021], [8.71632, 2.772055, 10.630154], [7.130381, 7.714781, 9.95979], [8.71567, 5.587686, 9.228051], [7.130525, 3.477684, 8.511307], [8.716469, 1.326951, 7.85751], [7.135112, 6.279319, 7.128018], [8.713318, 4.197333, 6.302295], [7.129175, 2.032717, 5.807057]]}, "relaxed_by_dft_angstrom": {"symbols": ["W", "W", "W", "Zn", "W", "W", "W", "W", "W", "W", "W", "W", "W", "W", "W", "W", "W", "W", "W", "W", "W", "W", "W", "W", "W", "W", "W", "W", "W", "W", "W", "W", "W", "W", "W", "W", "W", "W", "W", "W", "W", "W", "W", "W", "W", "W", "W", "W", "W", "W", "W", "W", "W", "W", "W", "W", "W", "W", "W", "W", "W", "W", "W", "W", "W", "W", "W", "W", "W", "W", "W", "W", "W", "W", "W", "W", "W", "W", "W", "W", "W", "W", "W", "W"], "cell": [[9.5064, 0.0, 0.0], [0.0, 7.085652, 0.0], [0.0, 3.306638, 20.520443]], "positions": [[4.01439, 3.556424, 15.567808], [0.778985, 7.837324, 16.889925], [2.398454, 5.623486, 16.447108], [0.764766, 3.743352, 18.109856], [2.334871, 8.589142, 18.900297], [0.758149, 6.431666, 19.491174], [2.342213, 4.360387, 20.15806], [0.750103, 5.991174, 0.423146], [2.336049, 3.87068, 1.14699], [0.754321, 1.728479, 1.702935], [2.309294, 6.666003, 2.500211], [0.76276, 4.569053, 3.418268], [2.361116, 2.214108, 3.753644], [8.771444, 6.824107, 5.021462], [2.365429, 8.458939, 14.797187], [0.794324, 6.291793, 14.226801], [2.369743, 4.198943, 13.493452], [0.798012, 9.140991, 12.72971], [2.383915, 7.006366, 12.064768], [0.80018, 4.893181, 11.364723], [2.385491, 2.775831, 10.627582], [0.801954, 7.717468, 9.953958], [2.385005, 5.594213, 9.223586], [0.801706, 3.48495, 8.512079], [2.389061, 1.334982, 7.858184], [0.8148, 6.283586, 7.126342], [2.385862, 4.205065, 6.301455], [0.80171, 2.042751, 5.811373], [7.123072, 3.557586, 15.556745], [3.92008, 8.09582, 16.859903], [5.521574, 5.742124, 17.218874], [3.930968, 3.624474, 18.133866], [5.510051, 8.578322, 18.904222], [3.917356, 6.436446, 19.4304], [5.505959, 4.344916, 20.162923], [3.920656, 5.958755, 0.449155], [5.509883, 3.874317, 1.145659], [3.925256, 1.738703, 1.689918], [5.480276, 6.663054, 2.513254], [3.932964, 4.554413, 3.457416], [5.530249, 2.223551, 3.759796], [2.436369, 6.820778, 5.023238], [5.547599, 8.444953, 14.803587], [3.961029, 6.302663, 14.254897], [5.552629, 4.208601, 13.460594], [3.966442, 9.148368, 12.736284], [5.551883, 7.00734, 12.065547], [3.970282, 4.895136, 11.362047], [5.554048, 2.775313, 10.628134], [3.971922, 7.71912, 9.960642], [5.554138, 5.590959, 9.223685], [3.97074, 3.486081, 8.508492], [5.559006, 1.334707, 7.858121], [3.982879, 6.287441, 7.130279], [5.553233, 4.204951, 6.296341], [3.972189, 2.039997, 5.80751], [0.803458, 3.470282, 15.55014], [7.135816, 8.084399, 16.860959], [8.676459, 5.627267, 16.455861], [7.05773, 3.616125, 18.124105], [8.692942, 8.588132, 18.894808], [7.108016, 6.432218, 19.42525], [8.671586, 4.359145, 20.145669], [7.087605, 5.958444, 0.444644], [8.681828, 3.870006, 1.143443], [7.092173, 1.737157, 1.686456], [8.652175, 6.665179, 2.498729], [7.100411, 4.556138, 3.452297], [8.696227, 2.216688, 3.752616], [5.603303, 6.823502, 5.030798], [8.729562, 8.457784, 14.802651], [7.134831, 6.30269, 14.253866], [8.734916, 4.19945, 13.489933], [7.137292, 9.146407, 12.734983], [8.720976, 7.006846, 12.064793], [7.135747, 4.894787, 11.362256], [8.722768, 2.77573, 10.627027], [7.138214, 7.718291, 9.959988], [8.72359, 5.594605, 9.223404], [7.139152, 3.486249, 8.508855], [8.728403, 1.335005, 7.858292], [7.153744, 6.287269, 7.128777], [8.720765, 4.20642, 6.302642], [7.138967, 2.041867, 5.807931]]}}, {"cell": "Σ5(210) tilt boundary with one Zn", "site": "in place of one W, 0.0 Å from site 1, 12 neighbours at 2.58–3.26 Å and the next at 4.03", "energy_from_the_grain_eV": -1.011, "k_mesh": [4, 5, 2], "energy_eV": -866276.6449602973, "stress_GPa": [[3.5939, 0.0155, -0.1443], [0.0155, 5.7769, -0.1428], [-0.1443, -0.1428, -0.0832]], "total_site_moment_bohr_magnetons": 0.0, "start_made_by": "relaxation in the learned potential PET-OMat", "start_angstrom": {"symbols": ["W", "W", "W", "W", "W", "W", "W", "W", "W", "W", "W", "W", "W", "W", "W", "W", "W", "W", "W", "W", "W", "W", "W", "W", "W", "W", "W", "W", "Zn", "W", "W", "W", "W", "W", "W", "W", "W", "W", "W", "W", "W", "W", "W", "W", "W", "W", "W", "W", "W", "W", "W", "W", "W", "W", "W", "W", "W", "W", "W", "W", "W", "W", "W", "W", "W", "W", "W", "W", "W", "W", "W", "W", "W", "W", "W", "W", "W", "W", "W", "W", "W", "W", "W", "W"], "cell": [[9.5064, 0.0, 0.0], [0.0, 7.085652, 0.0], [0.0, 3.306638, 20.520443]], "positions": [[3.938114, 3.563962, 15.528282], [0.771849, 8.155703, 16.818168], [2.358792, 5.789811, 17.133666], [0.762236, 3.689963, 18.067099], [2.354618, 8.609115, 18.88282], [0.769668, 6.474716, 19.419072], [2.352607, 4.37528, 20.132145], [0.767096, 5.995117, 0.422743], [2.356251, 3.89511, 1.128747], [0.77141, 1.763561, 1.668871], [2.344733, 6.683852, 2.489277], [0.774456, 4.580214, 3.428509], [2.365047, 2.21875, 3.737267], [8.731614, 6.806016, 5.015402], [2.376404, 8.377398, 14.769271], [0.780928, 6.232855, 14.273534], [2.381548, 4.158624, 13.443602], [0.792611, 9.110742, 12.717376], [2.37657, 6.963748, 12.064401], [0.791831, 4.85675, 11.353994], [2.377865, 2.734286, 10.616175], [0.793663, 7.679737, 9.952779], [2.376956, 5.559633, 9.214547], [0.791966, 3.452558, 8.503724], [2.378526, 1.302876, 7.847115], [0.796746, 6.2574, 7.117845], [2.375751, 4.180649, 6.293688], [0.791431, 2.016466, 5.796444], [7.149385, 3.635819, 15.560168], [3.958245, 8.155703, 16.818168], [5.53163, 5.798482, 17.115258], [3.92723, 3.689963, 18.067099], [5.523663, 8.606695, 18.881734], [3.942834, 6.474716, 19.419072], [5.528472, 4.371357, 20.122432], [3.938118, 5.995117, 0.422743], [5.525119, 3.89265, 1.127243], [3.937826, 1.763561, 1.668871], [5.512562, 6.684375, 2.48622], [3.943128, 4.580214, 3.428509], [5.532785, 2.219617, 3.738437], [2.396185, 6.807651, 5.016236], [5.551833, 8.408916, 14.767453], [3.970574, 6.232855, 14.273534], [5.550637, 4.168545, 13.467707], [3.964441, 9.110742, 12.717376], [5.547321, 6.965712, 12.065415], [3.962081, 4.85675, 11.353994], [5.546309, 2.737634, 10.614612], [3.962066, 7.679737, 9.952779], [5.54726, 5.560288, 9.221448], [3.961174, 3.452558, 8.503724], [5.547549, 1.302235, 7.84733], [3.966349, 6.2574, 7.117845], [5.544856, 4.181354, 6.295989], [3.961377, 2.016466, 5.796444], [0.854256, 3.563962, 15.528282], [7.118247, 8.106139, 16.806892], [8.692354, 5.798482, 17.115258], [7.097933, 3.664332, 18.122324], [8.691972, 8.606695, 18.881734], [7.109451, 6.479575, 19.430474], [8.683141, 4.371357, 20.122432], [7.105807, 5.993914, 0.428545], [8.693782, 3.89265, 1.127243], [7.107818, 1.762542, 1.671581], [8.683303, 6.684375, 2.48622], [7.111992, 4.57752, 3.43194], [8.703709, 2.219617, 3.738437], [5.567156, 6.806016, 5.015402], [8.707374, 8.408916, 14.767453], [7.128951, 6.21919, 14.249416], [8.718859, 4.168545, 13.467707], [7.131726, 9.125776, 12.734811], [8.712219, 6.965712, 12.065415], [7.130156, 4.850531, 11.356041], [8.715821, 2.737634, 10.614612], [7.131065, 7.684937, 9.963617], [8.713052, 5.560288, 9.221448], [7.12977, 3.451368, 8.50294], [8.715903, 1.302235, 7.84733], [7.134748, 6.259123, 7.121426], [8.713046, 4.181354, 6.295989], [7.129604, 2.016687, 5.795352]]}, "relaxed_by_dft_angstrom": {"symbols": ["W", "W", "W", "W", "W", "W", "W", "W", "W", "W", "W", "W", "W", "W", "W", "W", "W", "W", "W", "W", "W", "W", "W", "W", "W", "W", "W", "W", "Zn", "W", "W", "W", "W", "W", "W", "W", "W", "W", "W", "W", "W", "W", "W", "W", "W", "W", "W", "W", "W", "W", "W", "W", "W", "W", "W", "W", "W", "W", "W", "W", "W", "W", "W", "W", "W", "W", "W", "W", "W", "W", "W", "W", "W", "W", "W", "W", "W", "W", "W", "W", "W", "W", "W", "W"], "cell": [[9.5064, 0.0, 0.0], [0.0, 7.085652, 0.0], [0.0, 3.306638, 20.520443]], "positions": [[3.95247, 3.55732, 15.516046], [0.760146, 8.151209, 16.825345], [2.349568, 5.803917, 17.129081], [0.751591, 3.689947, 18.067984], [2.342864, 8.611757, 18.886543], [0.758398, 6.47797, 19.423984], [2.337872, 4.374042, 20.134945], [0.750853, 5.991822, 0.424012], [2.341732, 3.893271, 1.133448], [0.757645, 1.755827, 1.669116], [2.314153, 6.679598, 2.498436], [0.763456, 4.572914, 3.430512], [2.361398, 2.21969, 3.736553], [8.781642, 6.809903, 5.011106], [2.383223, 8.391554, 14.768197], [0.789967, 6.23515, 14.283685], [2.388669, 4.164922, 13.440293], [0.803749, 9.109623, 12.718743], [2.383896, 6.971012, 12.063382], [0.797834, 4.86049, 11.353844], [2.385502, 2.737849, 10.613469], [0.80144, 7.682107, 9.953311], [2.384974, 5.564353, 9.213671], [0.801035, 3.457696, 8.503195], [2.389171, 1.306322, 7.851443], [0.813738, 6.259686, 7.118334], [2.384538, 4.18001, 6.298286], [0.802495, 2.019929, 5.800287], [7.130902, 3.5873, 15.522812], [3.961164, 8.157884, 16.826874], [5.518149, 5.809351, 17.120196], [3.90037, 3.691486, 18.055354], [5.517848, 8.612431, 18.890558], [3.928565, 6.477752, 19.421034], [5.517663, 4.377109, 20.110568], [3.9204, 5.993717, 0.422022], [5.50876, 3.889542, 1.13167], [3.922429, 1.756496, 1.668392], [5.486234, 6.67934, 2.487564], [3.933659, 4.571766, 3.42848], [5.529048, 2.216571, 3.742267], [2.427034, 6.812153, 5.022124], [5.553813, 8.423638, 14.768488], [3.970213, 6.236869, 14.277513], [5.552428, 4.169484, 13.44053], [3.966164, 9.107938, 12.713997], [5.55914, 6.966142, 12.071188], [3.970535, 4.860352, 11.351047], [5.556528, 2.737203, 10.611739], [3.971578, 7.681329, 9.95123], [5.556765, 5.56429, 9.218017], [3.970702, 3.45742, 8.502272], [5.55879, 1.305238, 7.84674], [3.980556, 6.259646, 7.118284], [5.553745, 4.184979, 6.292916], [3.969419, 2.019677, 5.799518], [0.884015, 3.551699, 15.532894], [7.115755, 8.064415, 16.820016], [8.684098, 5.807018, 17.115505], [7.088671, 3.635138, 18.103705], [8.676249, 8.609638, 18.888443], [7.096612, 6.471809, 19.437258], [8.66303, 4.375437, 20.112963], [7.088581, 5.99134, 0.438694], [8.680213, 3.888323, 1.130975], [7.093469, 1.758945, 1.674454], [8.649221, 6.678457, 2.487588], [7.101566, 4.570687, 3.439951], [8.700708, 2.217261, 3.742416], [5.58404, 6.811032, 5.012429], [8.710368, 8.42951, 14.771472], [7.13542, 6.222083, 14.256003], [8.73, 4.169478, 13.460009], [7.137956, 9.127624, 12.736337], [8.716905, 6.966052, 12.07532], [7.139499, 4.85458, 11.350458], [8.723045, 2.738319, 10.615358], [7.140157, 7.684519, 9.963894], [8.721846, 5.564721, 9.219389], [7.139673, 3.454854, 8.499566], [8.726926, 1.305883, 7.847389], [7.150575, 6.262169, 7.114071], [8.721013, 4.185409, 6.292299], [7.139279, 2.018083, 5.795223]]}}, {"cell": "Σ5(210) tilt boundary with one Zn", "site": "in place of one W, 0.2 Å from site 10, with like sites only 2.83 Å apart, 14 neighbours at 2.71–3.39 Å and the next at 4.30", "energy_from_the_grain_eV": -0.932, "k_mesh": [4, 5, 2], "energy_eV": -866276.5673854956, "stress_GPa": [[3.8928, -0.016, -0.2215], [-0.016, 5.0137, 0.329], [-0.2215, 0.329, -0.5238]], "total_site_moment_bohr_magnetons": 0.0, "start_made_by": "relaxation in the learned potential PET-OMat", "start_angstrom": {"symbols": ["W", "W", "W", "W", "W", "Zn", "W", "W", "W", "W", "W", "W", "W", "W", "W", "W", "W", "W", "W", "W", "W", "W", "W", "W", "W", "W", "W", "W", "W", "W", "W", "W", "W", "W", "W", "W", "W", "W", "W", "W", "W", "W", "W", "W", "W", "W", "W", "W", "W", "W", "W", "W", "W", "W", "W", "W", "W", "W", "W", "W", "W", "W", "W", "W", "W", "W", "W", "W", "W", "W", "W", "W", "W", "W", "W", "W", "W", "W", "W", "W", "W", "W", "W", "W"], "cell": [[9.5064, 0.0, 0.0], [0.0, 7.085652, 0.0], [0.0, 3.306638, 20.520443]], "positions": [[4.006539, 3.555682, 15.576289], [0.780646, 8.064025, 16.850321], [2.384789, 5.622256, 16.524614], [0.760332, 3.630524, 18.143558], [2.341184, 8.580925, 18.9225], [0.77185, 6.343532, 19.151867], [2.356346, 4.352007, 20.154908], [0.768206, 5.973061, 0.470292], [2.344299, 3.885807, 1.136343], [0.770217, 1.772787, 1.664053], [2.358134, 6.677157, 2.515577], [0.774391, 4.579867, 3.462262], [2.365264, 2.222508, 3.747257], [8.746835, 6.817742, 5.033871], [2.371756, 8.42366, 14.793332], [0.79135, 6.272889, 14.227538], [2.384937, 4.194864, 13.49305], [0.794125, 9.147975, 12.737376], [2.379585, 7.00314, 12.062044], [0.792555, 4.884781, 11.371896], [2.377784, 2.769647, 10.628554], [0.793464, 7.714228, 9.960542], [2.376632, 5.586844, 9.230266], [0.792169, 3.478382, 8.513919], [2.378526, 1.328267, 7.857702], [0.797147, 6.280764, 7.136464], [2.376516, 4.199051, 6.302735], [0.792003, 2.037947, 5.806837], [7.12343, 3.555682, 15.576289], [3.916402, 8.088259, 16.861725], [5.527591, 5.759578, 17.20609], [3.921575, 3.657516, 18.115803], [5.523417, 8.586605, 18.899801], [3.923368, 6.455694, 19.457034], [5.521406, 4.355324, 20.15176], [3.937628, 5.98094, 0.440918], [5.52505, 3.8793, 1.146846], [3.937519, 1.75366, 1.683697], [5.513532, 6.676046, 2.49711], [3.944886, 4.574723, 3.450436], [5.533846, 2.220397, 3.748841], [2.383134, 6.817742, 5.033871], [5.545203, 8.406722, 14.806708], [3.965088, 6.268502, 14.255524], [5.550347, 4.189679, 13.467801], [3.964104, 9.142791, 12.736303], [5.545369, 7.000803, 12.061845], [3.959326, 4.884184, 11.364807], [5.546664, 2.768384, 10.626891], [3.963358, 7.712274, 9.960389], [5.545755, 5.585174, 9.227803], [3.960825, 3.477329, 8.512979], [5.547325, 1.327328, 7.856717], [3.965689, 6.280008, 7.128956], [5.54455, 4.199878, 6.301184], [3.959532, 2.033709, 5.806972], [0.811784, 3.537765, 15.5826], [7.151291, 8.088259, 16.861725], [8.670394, 5.622256, 16.524614], [7.105489, 3.657516, 18.115803], [8.705651, 8.580925, 18.9225], [7.126732, 6.455694, 19.457034], [8.686467, 4.352007, 20.154908], [7.105185, 5.98094, 0.440918], [8.705802, 3.885807, 1.136343], [7.109316, 1.75366, 1.683697], [8.668931, 6.677157, 2.515577], [7.110297, 4.574723, 3.450436], [8.702429, 2.222508, 3.747257], [5.564984, 6.819435, 5.026649], [8.718651, 8.42366, 14.793332], [7.124013, 6.268502, 14.255524], [8.715758, 4.194864, 13.49305], [7.130547, 9.142791, 12.736303], [8.711154, 7.00314, 12.062044], [7.132184, 4.884184, 11.364807], [8.715545, 2.769647, 10.628554], [7.129971, 7.712274, 9.960389], [8.714879, 5.586844, 9.230266], [7.129914, 3.477329, 8.512979], [8.716125, 1.328267, 7.857702], [7.135006, 6.280008, 7.128956], [8.712585, 4.199051, 6.302735], [7.130875, 2.033709, 5.806972]]}, "relaxed_by_dft_angstrom": {"symbols": ["W", "W", "W", "W", "W", "Zn", "W", "W", "W", "W", "W", "W", "W", "W", "W", "W", "W", "W", "W", "W", "W", "W", "W", "W", "W", "W", "W", "W", "W", "W", "W", "W", "W", "W", "W", "W", "W", "W", "W", "W", "W", "W", "W", "W", "W", "W", "W", "W", "W", "W", "W", "W", "W", "W", "W", "W", "W", "W", "W", "W", "W", "W", "W", "W", "W", "W", "W", "W", "W", "W", "W", "W", "W", "W", "W", "W", "W", "W", "W", "W", "W", "W", "W", "W"], "cell": [[9.5064, 0.0, 0.0], [0.0, 7.085652, 0.0], [0.0, 3.306638, 20.520443]], "positions": [[3.978378, 3.544887, 15.555827], [0.777643, 7.977979, 16.880247], [2.400635, 5.603364, 16.438713], [0.758646, 3.617819, 18.149235], [2.334589, 8.588204, 18.914451], [0.763504, 6.373422, 19.302648], [2.353918, 4.341376, 20.142276], [0.757324, 5.962818, 0.469728], [2.338402, 3.883303, 1.140566], [0.760679, 1.777447, 1.641147], [2.33171, 6.67272, 2.51983], [0.769609, 4.571782, 3.456779], [2.355189, 2.214954, 3.7494], [8.785216, 6.814903, 5.03207], [2.368111, 8.458034, 14.800765], [0.79171, 6.299502, 14.233284], [2.375978, 4.199901, 13.470333], [0.794956, 9.144363, 12.734592], [2.383277, 7.010445, 12.064952], [0.797031, 4.89467, 11.363138], [2.382436, 2.774221, 10.625752], [0.798823, 7.718965, 9.958727], [2.384045, 5.593574, 9.225171], [0.799001, 3.48575, 8.513677], [2.386777, 1.335162, 7.859769], [0.809617, 6.285541, 7.137761], [2.382303, 4.201997, 6.300836], [0.799587, 2.044803, 5.809864], [7.131443, 3.544664, 15.552504], [3.916857, 8.081666, 16.887512], [5.526601, 5.743353, 17.220829], [3.938907, 3.645214, 18.114364], [5.518435, 8.577436, 18.911476], [3.919129, 6.438816, 19.452576], [5.513414, 4.351989, 20.156341], [3.928672, 5.968576, 0.451372], [5.514603, 3.870031, 1.157236], [3.927669, 1.739069, 1.689054], [5.489514, 6.663297, 2.505253], [3.936092, 4.557289, 3.454377], [5.530722, 2.218035, 3.750204], [2.396461, 6.817246, 5.034933], [5.544824, 8.44198, 14.820841], [3.960798, 6.307454, 14.258825], [5.548822, 4.210639, 13.477052], [3.963581, 9.145351, 12.737426], [5.548937, 7.00782, 12.071132], [3.96565, 4.894569, 11.363869], [5.550801, 2.776289, 10.63085], [3.969439, 7.717513, 9.959335], [5.551267, 5.592102, 9.220681], [3.969201, 3.484666, 8.50888], [5.555566, 1.335282, 7.855474], [3.979616, 6.285623, 7.125353], [5.551119, 4.203116, 6.299751], [3.965528, 2.04054, 5.804966], [0.800798, 3.512038, 15.564937], [7.145497, 8.074157, 16.888153], [8.673635, 5.602252, 16.441996], [7.08252, 3.641001, 18.112862], [8.703483, 8.586149, 18.914345], [7.116553, 6.435507, 19.450901], [8.672782, 4.338941, 20.142043], [7.092764, 5.966958, 0.452007], [8.688855, 3.882098, 1.14026], [7.099279, 1.738564, 1.68906], [8.647313, 6.668774, 2.51992], [7.107259, 4.557423, 3.456227], [8.710134, 2.212891, 3.748419], [5.595199, 6.831033, 5.023654], [8.721738, 8.458604, 14.802645], [7.130393, 6.306722, 14.259403], [8.721013, 4.200219, 13.469726], [7.133318, 9.14477, 12.736723], [8.714947, 7.010743, 12.064815], [7.134411, 4.894703, 11.36429], [8.719245, 2.774376, 10.625404], [7.134595, 7.717383, 9.959017], [8.718979, 5.593742, 9.224605], [7.134935, 3.484961, 8.509162], [8.724366, 1.335325, 7.859478], [7.146865, 6.285858, 7.126113], [8.72092, 4.202538, 6.300046], [7.140902, 2.042211, 5.804529]]}}], "run_times": ["r²SCAN equation of state in the DFT code (1 atoms): 12 s on 16 vCPUs (Intel Xeon).", "vibrations with the learned potential PET-OMat (128 atoms): 84 s on 16 vCPUs (AMD EPYC).", "search for sites, and vibrations, with the learned potential PET-OMat, 4 runs (84 to 128 atoms): 95 to 224 s each on 16 vCPUs (AMD EPYC, Intel Xeon).", "r²SCAN relaxation, 12 runs (84 to 128 atoms): 60 to 1,191 s each on 16 vCPUs (AMD EPYC, Intel Xeon).", "search for the boundary's structure with the learned potential PET-OMat, 3 runs (84 to 108 atoms): 39 to 58 s each on 16 vCPUs (AMD EPYC, Intel Xeon).", "r²SCAN relaxation, 4 runs (96 to 97 atoms): 114 to 400 s each on 60 vCPUs (AMD EPYC)."]}